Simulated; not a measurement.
{"material": "TiB₂ on Ge(001)", "family": "metallic compounds on silicon and germanium", "design": {"semiconductor": "Ge", "face": "(001)", "contact": "TiB2"}, "name": "TiB₂ on Ge(001)", "semiconductor": "Ge", "semiconductor_face": "(001)", "contact": "TiB2", "contact_structure": "AlB₂ type", "contact_space_group": "P6/mmm", "spin": "none, so any magnetic order is left out", "terminating_element": null, "segregated_element": null, "method": "Periodic cells of alternating semiconductor and contact, each with two interfaces and its own orientation of the contact, which takes the strain. The learned potential PET-MAD chose each cell's endings and arrangement. Our DFT code then relaxed all but the semiconductor's middle in r²SCAN (PAW, 480 eV). A barrier joins r²SCAN's Fermi level to the bulk's HSE06 band edges through the electrostatic potential in that middle, with spin–orbit coupling in the valence edge. It and the interface energy are means of the cell's two interfaces. The interface energy is against the bulk semiconductor and the strained contact, whose strain energy is the learned potential's, at the chemical potentials given, which are in the middle of any range that is left free, and against the pure element for any added atoms. That with no reservoir has each cell at the potentials that favour it least, of those that the two crystals allow. A relaxation has settled once its forces are under 0.12 eV/Å and the next step promises under 0.03 eV, or once they are under 0.35 eV/Å and two steps have gained under 0.03 eV.", "check_against_measurements": {"summary": "This method failed its comparison with measurements on such contacts. Against published barriers of 12 compound contacts on Si and Ge, half of them sputtered nitrides and most with one reading, it was 0.30 eV off (root mean square). The difference between two contacts was 0.36 eV off, which is worse than the 0.26 eV of predicting none, and had the right sign in only 7 of 18 pairs that differ by 0.2 eV or more. Three of the nitrides, including the worst miss, had an amorphous layer at the interface, which the calculation lacks, but it fails without them too. SiGe and interface energies are unchecked. So these values are this method's, and aren't known to be a real contact's.", "properties": {}}, "known_limit": "In the comparison with measurements, six of the seven contacts on Ge whose electron barriers were calculated under 0.35 eV measure 0.49 to 0.60 eV. So a low calculated electron barrier on Ge, or a high one for holes, is probably not a real contact's.", "notes": ["every interface is clean and at 0 K; the search lets the outer 3 to 4 Å of each crystal mix, which for a reactive metal can take up most or all of the contact, as that may be only 11 Å thick", "the search is short and can miss the lowest arrangement, and the barriers have no image lowering or band bending", "the k-mesh is shifted to leave out the zone's centre, so states at a band's very edge aren't sampled; a negative barrier means that the Fermi level lies in the band, and its size is rough", "VASP supplied the band edges' small steps from the k-mesh to the true extrema, and the spin–orbit shift"], "caution": "Some of these results are doubtful; see the notes after them.", "electron_barrier_eV": 0.56, "hole_barrier_eV": 0.1, "hse06_band_gap_eV": 0.65, "interface_energy_J_per_m2": 2.42, "interface_energy_with_no_reservoir_J_per_m2": 3.65, "values_are": "means over the cells", "cells_without_a_result": 0, "barrier_standard_error_eV": 0.08, "barrier_standard_error_is": "from these cells' scatter", "chemical_potentials_against_the_elements_eV": {"Ge": 0.0, "Ti": -1.68, "B": -0.84}, "cells": [{"contact_face": "(0001)", "contact_strains_percent": [4.3, -2.6], "area_angstrom2": 96.6, "formula": "B96Ge90Ti60", "electron_barrier_eV": 0.51, "hole_barrier_eV": 0.14, "interface_energy_J_per_m2": 2.21, "rough_electron_barriers_at_the_semiconductors_upper_and_lower_faces_from_the_field_in_its_middle_eV": [0.56, 0.46], "depth_of_the_deepest_atom_whose_bonding_differs_from_the_bulks_angstrom": 4.2, "k_mesh": [4, 4, 1], "largest_force_eV_per_angstrom": 0.117, "relaxation_settled": true, "thickest_mixed_layer_angstrom": 0.0, "contact_atoms": 156, "contact_atoms_over_3.6_angstrom_from_the_semiconductors": 126, "structure_from_the_learned_potential": {"lattice_angstrom": [[4.013, 8.027, 0.0], [-8.027, 8.027, 0.0], [2.511, 2.791, 35.333]], "species": ["Ti", "Ti", "Ti", "Ti", "Ti", "Ti", "Ti", "Ti", "Ti", "Ti", "Ti", "Ti", "B", "B", "B", "B", "B", "B", "B", "B", "B", "B", "B", "B", "B", "B", "B", "B", "B", "B", "B", "B", "B", "B", "B", "B", "Ti", "Ti", "Ti", "Ti", "Ti", "Ti", "Ti", "Ti", "Ti", "Ti", "Ti", "Ti", "Ge", "Ge", "Ge", "Ge", "Ge", "Ge", "Ge", "Ge", "Ge", "Ge", "Ge", "Ge", "Ge", "Ge", "Ge", "Ge", "Ge", "Ge", "Ge", "Ge", "Ge", "Ge", "Ge", "Ge", "Ge", "Ge", "Ge", "Ge", "Ge", "Ge", "Ge", "Ge", "Ge", "Ge", "Ge", "Ge", "Ge", "Ge", "Ge", "Ge", "Ge", "Ge", "Ge", "Ge", "Ge", "Ge", "Ge", "Ge", "Ge", "Ge", "Ge", "Ge", "Ge", "Ge", "Ge", "Ge", "Ge", "Ge", "Ge", "Ge", "Ge", "Ge", "Ge", "Ge", "Ge", "Ge", "Ge", "Ge", "Ge", "Ge", "Ge", "Ge", "Ge", "Ge", "Ge", "Ge", "Ge", "Ge", "Ge", "Ge", "Ge", "Ge", "Ge", "Ge", "Ge", "Ge", "Ge", "Ge", "Ge", "Ge", "Ti", "Ti", "Ti", "Ti", "Ti", "Ti", "Ti", "Ti", "Ti", "Ti", "Ti", "Ti", "B", "B", "B", "B", "B", "B", "B", "B", "B", "B", "B", "B", "B", "B", "B", "B", "B", "B", "B", "B", "B", "B", "B", "B", "Ti", "Ti", "Ti", "Ti", "Ti", "Ti", "Ti", "Ti", "Ti", "Ti", "Ti", "Ti", "B", "B", "B", "B", "B", "B", "B", "B", "B", "B", "B", "B", "B", "B", "B", "B", "B", "B", "B", "B", "B", "B", "B", "B", "Ti", "Ti", "Ti", "Ti", "Ti", "Ti", "Ti", "Ti", "Ti", "Ti", "Ti", "Ti", "B", "B", "B", "B", "B", "B", "B", "B", "B", "B", "B", "B", "B", "B", "B", "B", "B", "B", "B", "B", "B", "B", "B", "B"], "cartesian_positions_angstrom": [[-1.474, 4.405, -14.338], [0.198, 1.721, -14.331], [1.542, 4.407, -14.334], [-0.473, 12.423, -14.33], [-3.479, 12.427, -14.325], [-3.144, 7.081, -14.321], [-4.816, 9.749, -14.321], [-6.154, 7.076, -14.32], [1.2, 9.744, -14.32], [2.875, 7.082, -14.317], [-0.13, 7.085, -14.316], [-1.808, 9.746, -14.314], [0.09, 3.516, -12.755], [-1.371, 2.614, -12.751], [-3.038, 5.296, -12.751], [-6.379, 10.639, -12.744], [-0.021, 5.31, -12.733], [-2.926, 3.504, -12.722], [-7.717, 7.972, -12.719], [-5.042, 13.325, -12.725], [-1.577, 6.2, -12.722], [-4.709, 7.963, -12.715], [-2.031, 13.305, -12.724], [-0.36, 10.632, -12.718], [-3.375, 10.638, -12.717], [-6.262, 8.861, -12.698], [-4.586, 6.184, -12.702], [-4.922, 11.54, -12.703], [-1.693, 7.959, -12.702], [1.435, 6.2, -12.694], [-3.586, 14.216, -12.696], [2.77, 8.864, -12.687], [-1.916, 11.529, -12.692], [1.312, 7.967, -12.683], [-3.256, 8.857, -12.685], [-0.233, 8.855, -12.672], [-1.476, 4.411, -11.274], [1.515, 4.378, -11.215], [0.187, 1.809, -11.185], [-0.448, 12.432, -11.189], [-6.139, 7.034, -11.162], [-3.48, 12.444, -11.162], [-1.809, 9.721, -11.152], [-3.119, 7.047, -11.125], [-4.84, 9.762, -11.136], [2.902, 7.088, -11.112], [1.242, 9.761, -11.094], [-0.139, 7.062, -11.109], [-7.329, 8.27, -9.172], [-1.239, 2.998, -9.137], [-0.389, 10.624, -9.186], [-2.545, 5.299, -9.123], [-4.819, 7.799, -9.113], [2.578, 5.363, -9.121], [-3.345, 10.573, -9.159], [-6.374, 10.857, -9.041], [-1.926, 13.176, -8.949], [1.766, 8.065, -8.824], [-1.878, 8.04, -8.799], [-3.926, 12.321, -7.396], [-4.036, 4.262, -7.319], [0.142, 3.71, -7.198], [-0.019, 8.003, -7.156], [-3.738, 8.168, -7.009], [3.663, 8.055, -7.032], [-0.008, 1.941, -5.594], [0.002, 5.928, -5.785], [0.012, 10.128, -5.751], [-4.009, 6.122, -5.652], [-4.025, 10.262, -5.721], [-4.002, 14.091, -5.672], [-6.02, 6.02, -4.257], [-6.02, 10.033, -4.257], [2.007, 6.02, -4.257], [-2.007, 2.007, -4.257], [-2.007, 6.02, -4.257], [-2.007, 10.033, -4.257], [-6.02, 8.027, -2.838], [-6.02, 12.04, -2.838], [2.007, 8.027, -2.838], [-2.007, 4.013, -2.838], [-2.007, 8.027, -2.838], [-2.007, 12.04, -2.838], [-4.013, 4.013, -1.419], [-4.013, 8.027, -1.419], [-4.013, 12.04, -1.419], [-8.027, 8.027, -1.419], [0.0, 4.013, -1.419], [0.0, 8.027, -1.419], [-4.013, 6.02, 0.0], [-4.013, 10.033, 0.0], [-4.013, 14.047, 0.0], [0.0, 2.007, 0.0], [0.0, 6.02, 0.0], [0.0, 10.033, 0.0], [-2.007, 2.007, 1.419], [-2.007, 6.02, 1.419], [-2.007, 10.033, 1.419], [-6.02, 6.02, 1.419], [-6.02, 10.033, 1.419], [2.007, 6.02, 1.419], [-2.007, 4.013, 2.838], [-2.007, 8.027, 2.838], [-2.007, 12.04, 2.838], [-6.02, 8.027, 2.838], [-6.02, 12.04, 2.838], [2.007, 8.027, 2.838], [-8.027, 8.027, 4.257], [0.0, 4.013, 4.257], [0.0, 8.027, 4.257], [-4.013, 4.013, 4.257], [-4.013, 8.027, 4.257], [-4.013, 12.04, 4.257], [0.004, 2.023, 5.752], [0.054, 6.01, 5.656], [0.155, 10.064, 5.713], [-4.148, 6.0, 5.69], [-4.089, 10.039, 5.663], [-4.037, 14.017, 5.728], [-2.0, 10.34, 6.898], [-2.019, 5.784, 6.925], [1.974, 6.14, 7.207], [-6.006, 9.921, 7.268], [-6.124, 6.098, 7.325], [-1.894, 1.974, 7.448], [-1.984, 8.059, 7.707], [2.364, 7.955, 8.976], [-6.374, 8.031, 9.005], [-0.217, 2.874, 9.302], [-3.77, 13.253, 9.297], [-5.057, 10.942, 9.309], [1.226, 5.09, 9.32], [0.676, 10.877, 9.342], [-2.242, 10.899, 9.333], [-4.828, 5.243, 9.334], [-1.831, 5.252, 9.349], [-3.719, 8.126, 9.399], [-0.262, 8.187, 9.42], [-3.981, 15.209, 11.271], [-6.67, 9.878, 11.354], [1.062, 7.15, 11.366], [-1.64, 1.849, 11.39], [-4.998, 7.169, 11.381], [-1.967, 7.197, 11.377], [-0.645, 9.892, 11.417], [-3.642, 9.884, 11.404], [-0.304, 4.53, 11.424], [-5.307, 12.547, 11.431], [-3.314, 4.517, 11.435], [-2.301, 12.55, 11.436], [-0.076, 0.946, 12.901], [2.485, 8.078, 12.918], [0.931, 8.973, 12.921], [2.608, 6.307, 12.922], [-6.56, 8.083, 12.914], [-5.099, 8.977, 12.914], [-2.423, 14.337, 12.929], [-0.408, 6.308, 12.932], [1.26, 3.623, 12.936], [-3.419, 6.31, 12.936], [-2.083, 8.975, 12.933], [-1.747, 3.626, 12.941], [-0.195, 2.725, 12.949], [-3.757, 11.654, 12.949], [-0.525, 8.079, 12.952], [-0.744, 11.655, 12.958], [-5.217, 10.753, 12.954], [-3.543, 8.082, 12.952], [-3.873, 13.443, 12.96], [1.148, 5.408, 12.967], [0.813, 10.752, 12.969], [-1.866, 5.414, 12.966], [-4.877, 5.412, 12.978], [-2.203, 10.757, 12.97], [-3.98, 15.223, 14.543], [-6.66, 9.863, 14.548], [-1.637, 1.836, 14.553], [1.041, 7.194, 14.552], [-4.989, 7.197, 14.554], [-0.301, 4.516, 14.56], [-5.319, 12.544, 14.559], [-1.973, 7.193, 14.56], [-0.636, 9.865, 14.564], [-3.652, 9.865, 14.561], [-3.31, 4.518, 14.566], [-2.31, 12.546, 14.566], [-3.874, 13.434, 16.17], [-2.202, 10.757, 16.175], [-0.528, 8.081, 16.17], [1.144, 5.407, 16.17], [-5.213, 10.757, 16.17], [-3.54, 8.082, 16.171], [-1.866, 5.406, 16.174], [-0.194, 2.73, 16.169], [-6.55, 8.082, 16.166], [-4.877, 5.407, 16.174], [0.809, 10.757, 16.173], [2.482, 8.081, 16.166], [-3.754, 11.653, 16.172], [-2.082, 8.978, 16.171], [-0.408, 6.302, 16.169], [1.263, 3.626, 16.169], [-5.093, 8.978, 16.168], [-3.419, 6.303, 16.171], [-1.746, 3.627, 16.172], [-0.074, 0.951, 16.165], [-2.416, 14.33, 16.169], [-0.744, 11.654, 16.175], [0.93, 8.978, 16.168], [2.602, 6.303, 16.166], [-5.318, 12.543, 17.781], [-3.646, 9.867, 17.784], [-1.973, 7.192, 17.783], [-0.3, 4.516, 17.784], [-6.655, 9.868, 17.782], [-4.983, 7.193, 17.782], [-3.31, 4.516, 17.786], [-1.637, 1.841, 17.783], [-3.979, 15.22, 17.779], [-2.308, 12.543, 17.785], [-0.634, 9.868, 17.784], [1.038, 7.193, 17.78], [-3.872, 13.433, 19.39], [-2.2, 10.757, 19.396], [-0.527, 8.082, 19.391], [1.144, 5.406, 19.39], [-5.21, 10.757, 19.394], [-3.538, 8.081, 19.393], [-1.866, 5.404, 19.395], [-0.192, 2.731, 19.396], [-6.546, 8.083, 19.392], [-4.876, 5.405, 19.395], [0.811, 10.757, 19.397], [2.484, 8.084, 19.391], [-3.752, 11.653, 19.396], [-2.08, 8.978, 19.396], [-0.409, 6.301, 19.393], [1.264, 3.627, 19.395], [-5.089, 8.979, 19.397], [-3.418, 6.3, 19.397], [-1.746, 3.627, 19.398], [-0.072, 0.954, 19.395], [-2.414, 14.329, 19.394], [-0.742, 11.653, 19.399], [0.931, 8.98, 19.394], [2.602, 6.303, 19.389]]}, "structure_relaxed_in_r2scan": {"lattice_angstrom": [[4.013, 8.027, 0.0], [-8.027, 8.027, 0.0], [2.498, 2.638, 35.345]], "species": ["Ti", "Ti", "Ti", "Ti", "Ti", "Ti", "Ti", "Ti", "Ti", "Ti", "Ti", "Ti", "B", "B", "B", "B", "B", "B", "B", "B", "B", "B", "B", "B", "B", "B", "B", "B", "B", "B", "B", "B", "B", "B", "B", "B", "Ti", "Ti", "Ti", "Ti", "Ti", "Ti", "Ti", "Ti", "Ti", "Ti", "Ti", "Ti", "Ge", "Ge", "Ge", "Ge", "Ge", "Ge", "Ge", "Ge", "Ge", "Ge", "Ge", "Ge", "Ge", "Ge", "Ge", "Ge", "Ge", "Ge", "Ge", "Ge", "Ge", "Ge", "Ge", "Ge", "Ge", "Ge", "Ge", "Ge", "Ge", "Ge", "Ge", "Ge", "Ge", "Ge", "Ge", "Ge", "Ge", "Ge", "Ge", "Ge", "Ge", "Ge", "Ge", "Ge", "Ge", "Ge", "Ge", "Ge", "Ge", "Ge", "Ge", "Ge", "Ge", "Ge", "Ge", "Ge", "Ge", "Ge", "Ge", "Ge", "Ge", "Ge", "Ge", "Ge", "Ge", "Ge", "Ge", "Ge", "Ge", "Ge", "Ge", "Ge", "Ge", "Ge", "Ge", "Ge", "Ge", "Ge", "Ge", "Ge", "Ge", "Ge", "Ge", "Ge", "Ge", "Ge", "Ge", "Ge", "Ge", "Ge", "Ti", "Ti", "Ti", "Ti", "Ti", "Ti", "Ti", "Ti", "Ti", "Ti", "Ti", "Ti", "B", "B", "B", "B", "B", "B", "B", "B", "B", "B", "B", "B", "B", "B", "B", "B", "B", "B", "B", "B", "B", "B", "B", "B", "Ti", "Ti", "Ti", "Ti", "Ti", "Ti", "Ti", "Ti", "Ti", "Ti", "Ti", "Ti", "B", "B", "B", "B", "B", "B", "B", "B", "B", "B", "B", "B", "B", "B", "B", "B", "B", "B", "B", "B", "B", "B", "B", "B", "Ti", "Ti", "Ti", "Ti", "Ti", "Ti", "Ti", "Ti", "Ti", "Ti", "Ti", "Ti", "B", "B", "B", "B", "B", "B", "B", "B", "B", "B", "B", "B", "B", "B", "B", "B", "B", "B", "B", "B", "B", "B", "B", "B"], "cartesian_positions_angstrom": [[-1.469, 4.567, -14.337], [0.199, 1.892, -14.345], [1.54, 4.573, -14.353], [-0.459, 12.587, -14.342], [-3.471, 12.592, -14.356], [-3.129, 7.243, -14.339], [-4.808, 9.915, -14.351], [-6.144, 7.245, -14.355], [1.202, 9.914, -14.325], [2.874, 7.248, -14.342], [-0.125, 7.246, -14.322], [-1.792, 9.912, -14.328], [0.094, 3.677, -12.748], [-1.372, 2.775, -12.72], [-3.021, 5.457, -12.743], [-6.378, 10.804, -12.758], [-0.016, 5.466, -12.711], [-2.917, 3.675, -12.7], [-7.718, 8.14, -12.747], [-5.036, 13.494, -12.768], [-1.563, 6.356, -12.704], [-4.701, 8.138, -12.748], [-2.023, 13.485, -12.768], [-0.358, 10.804, -12.701], [-3.365, 10.803, -12.741], [-6.258, 9.032, -12.745], [-4.576, 6.361, -12.736], [-4.914, 11.699, -12.752], [-1.688, 8.128, -12.703], [1.44, 6.365, -12.71], [-3.58, 14.386, -12.748], [2.764, 9.028, -12.698], [-1.906, 11.7, -12.72], [1.312, 8.132, -12.685], [-3.243, 9.027, -12.705], [-0.232, 9.027, -12.672], [-1.448, 4.535, -11.202], [1.582, 4.551, -11.264], [0.2, 1.93, -11.205], [-0.483, 12.658, -11.203], [-6.144, 7.242, -11.233], [-3.479, 12.618, -11.25], [-1.806, 9.899, -11.125], [-3.131, 7.223, -11.155], [-4.823, 9.926, -11.18], [2.905, 7.246, -11.148], [1.21, 9.923, -11.063], [-0.136, 7.251, -11.096], [-7.332, 8.426, -9.208], [-1.616, 3.127, -8.937], [-0.69, 11.108, -9.129], [-2.69, 5.492, -9.17], [-4.801, 8.123, -9.2], [2.883, 5.388, -9.17], [-3.41, 10.85, -9.202], [-6.787, 11.278, -9.124], [-2.238, 13.606, -9.059], [1.827, 8.087, -8.848], [-1.915, 8.056, -8.811], [-3.977, 12.164, -7.213], [-3.703, 3.934, -7.109], [-0.018, 3.763, -7.092], [-0.013, 7.915, -7.228], [-3.786, 8.111, -7.03], [3.717, 8.055, -7.056], [-0.008, 1.919, -5.586], [-0.009, 5.927, -5.769], [0.036, 9.939, -5.703], [-4.022, 6.004, -5.735], [-4.042, 10.147, -5.677], [-3.993, 14.074, -5.684], [-6.02, 6.02, -4.257], [-6.02, 10.033, -4.257], [2.007, 6.02, -4.257], [-2.007, 2.007, -4.257], [-2.007, 6.02, -4.257], [-2.007, 10.033, -4.257], [-6.02, 8.027, -2.838], [-6.02, 12.04, -2.838], [2.007, 8.027, -2.838], [-2.007, 4.013, -2.838], [-2.007, 8.027, -2.838], [-2.007, 12.04, -2.838], [-4.013, 4.013, -1.419], [-4.013, 8.027, -1.419], [-4.013, 12.04, -1.419], [-8.027, 8.027, -1.419], [0.0, 4.013, -1.419], [0.0, 8.027, -1.419], [-4.013, 6.02, 0.0], [-4.013, 10.033, 0.0], [-4.013, 14.047, 0.0], [0.0, 2.007, 0.0], [0.0, 6.02, 0.0], [0.0, 10.033, 0.0], [-2.007, 2.007, 1.419], [-2.007, 6.02, 1.419], [-2.007, 10.033, 1.419], [-6.02, 6.02, 1.419], [-6.02, 10.033, 1.419], [2.007, 6.02, 1.419], [-2.007, 4.013, 2.838], [-2.007, 8.027, 2.838], [-2.007, 12.04, 2.838], [-6.02, 8.027, 2.838], [-6.02, 12.04, 2.838], [2.007, 8.027, 2.838], [-8.027, 8.027, 4.257], [0.0, 4.013, 4.257], [0.0, 8.027, 4.257], [-4.013, 4.013, 4.257], [-4.013, 8.027, 4.257], [-4.013, 12.04, 4.257], [-0.002, 2.031, 5.78], [0.086, 6.013, 5.653], [0.124, 10.06, 5.688], [-4.112, 6.003, 5.674], [-4.103, 10.042, 5.66], [-4.024, 14.005, 5.729], [-2.011, 10.354, 6.896], [-1.991, 5.824, 6.914], [2.001, 6.137, 7.219], [-5.995, 9.909, 7.278], [-6.061, 6.13, 7.242], [-1.979, 1.909, 7.362], [-1.984, 8.084, 7.692], [2.343, 7.957, 8.978], [-6.383, 7.989, 8.998], [-0.171, 2.695, 9.326], [-3.853, 13.278, 9.263], [-5.057, 10.918, 9.319], [1.15, 5.069, 9.3], [0.884, 10.905, 9.353], [-2.184, 10.849, 9.342], [-4.911, 5.2, 9.304], [-1.792, 5.424, 9.353], [-3.703, 8.148, 9.398], [-0.288, 8.199, 9.414], [-3.987, 15.227, 11.264], [-6.662, 9.896, 11.392], [1.044, 7.187, 11.364], [-1.637, 1.873, 11.424], [-4.997, 7.186, 11.371], [-1.976, 7.224, 11.398], [-0.63, 9.897, 11.408], [-3.644, 9.884, 11.405], [-0.317, 4.527, 11.414], [-5.328, 12.565, 11.423], [-3.307, 4.545, 11.412], [-2.312, 12.56, 11.433], [-0.078, 0.955, 12.909], [2.479, 8.089, 12.923], [0.927, 8.988, 12.93], [2.603, 6.322, 12.915], [-6.563, 8.087, 12.914], [-5.102, 8.988, 12.923], [-2.427, 14.346, 12.925], [-0.412, 6.321, 12.927], [1.256, 3.641, 12.946], [-3.426, 6.324, 12.933], [-2.086, 8.993, 12.937], [-1.752, 3.643, 12.95], [-0.197, 2.739, 12.957], [-3.762, 11.668, 12.948], [-0.53, 8.098, 12.952], [-0.746, 11.673, 12.948], [-5.217, 10.767, 12.956], [-3.55, 8.097, 12.95], [-3.88, 13.452, 12.945], [1.14, 5.421, 12.953], [0.805, 10.772, 12.963], [-1.872, 5.43, 12.956], [-4.883, 5.424, 12.959], [-2.205, 10.772, 12.961], [-3.987, 15.234, 14.545], [-6.664, 9.875, 14.548], [-1.644, 1.851, 14.551], [1.036, 7.206, 14.551], [-4.993, 7.208, 14.551], [-0.306, 4.533, 14.561], [-5.323, 12.558, 14.557], [-1.978, 7.207, 14.556], [-0.639, 9.882, 14.558], [-3.654, 9.879, 14.558], [-3.314, 4.531, 14.562], [-2.313, 12.558, 14.56], [-3.88, 13.446, 16.169], [-2.207, 10.77, 16.17], [-0.534, 8.095, 16.169], [1.138, 5.42, 16.17], [-5.218, 10.77, 16.166], [-3.545, 8.094, 16.168], [-1.872, 5.42, 16.172], [-0.201, 2.743, 16.169], [-6.557, 8.094, 16.165], [-4.883, 5.42, 16.171], [0.804, 10.77, 16.172], [2.475, 8.095, 16.167], [-3.757, 11.666, 16.169], [-2.084, 8.991, 16.169], [-0.411, 6.317, 16.168], [1.259, 3.64, 16.168], [-5.096, 8.991, 16.167], [-3.423, 6.316, 16.168], [-1.749, 3.64, 16.17], [-0.078, 0.964, 16.164], [-2.42, 14.343, 16.165], [-0.746, 11.667, 16.17], [0.927, 8.991, 16.168], [2.598, 6.316, 16.164], [-5.325, 12.557, 17.778], [-3.649, 9.88, 17.779], [-1.976, 7.204, 17.78], [-0.306, 4.53, 17.783], [-6.662, 9.881, 17.779], [-4.988, 7.204, 17.777], [-3.313, 4.529, 17.782], [-1.644, 1.854, 17.782], [-3.987, 15.232, 17.777], [-2.312, 12.555, 17.778], [-0.637, 9.879, 17.782], [1.032, 7.204, 17.782], [-3.88, 13.446, 19.386], [-2.204, 10.77, 19.386], [-0.533, 8.094, 19.391], [1.134, 5.418, 19.396], [-5.218, 10.77, 19.387], [-3.543, 8.095, 19.382], [-1.872, 5.418, 19.397], [-0.202, 2.744, 19.397], [-6.555, 8.096, 19.382], [-4.881, 5.418, 19.388], [0.805, 10.77, 19.396], [2.474, 8.096, 19.393], [-3.757, 11.667, 19.386], [-2.082, 8.99, 19.391], [-0.412, 6.314, 19.397], [1.257, 3.64, 19.394], [-5.095, 8.992, 19.386], [-3.421, 6.314, 19.392], [-1.748, 3.639, 19.399], [-0.079, 0.966, 19.392], [-2.42, 14.341, 19.385], [-0.743, 11.666, 19.394], [0.928, 8.991, 19.398], [2.596, 6.315, 19.389]]}}, {"contact_face": "(10-10)", "contact_strains_percent": [3.1, -3.8], "area_angstrom2": 96.6, "formula": "B100Ge112Ti60", "electron_barrier_eV": 0.68, "hole_barrier_eV": -0.02, "interface_energy_J_per_m2": 2.29, "k_mesh": [4, 4, 1], "largest_force_eV_per_angstrom": 0.045, "relaxation_settled": true, "thickest_mixed_layer_angstrom": 0.0, "contact_atoms": 160, "contact_atoms_over_3.6_angstrom_from_the_semiconductors": 107, "structure_from_the_learned_potential": {"lattice_angstrom": [[4.013, 8.027, 0.0], [-8.027, 8.027, 0.0], [1.889, -2.482, 40.982]], "species": ["Ti", "Ti", "Ti", "Ti", "Ti", "Ti", "Ti", "Ti", "Ti", "Ti", "B", "B", "B", "B", "B", "B", "B", "B", "B", "B", "B", "B", "B", "B", "B", "B", "B", "B", "B", "B", "Ti", "Ti", "Ti", "Ti", "Ti", "Ti", "Ti", "Ti", "Ti", "Ti", "Ge", "Ge", "Ge", "Ge", "Ge", "Ge", "Ge", "Ge", "Ge", "Ge", "Ge", "Ge", "Ge", "Ge", "Ge", "Ge", "Ge", "Ge", "Ge", "Ge", "Ge", "Ge", "Ge", "Ge", "Ge", "Ge", "Ge", "Ge", "Ge", "Ge", "Ge", "Ge", "Ge", "Ge", "Ge", "Ge", "Ge", "Ge", "Ge", "Ge", "Ge", "Ge", "Ge", "Ge", "Ge", "Ge", "Ge", "Ge", "Ge", "Ge", "Ge", "Ge", "Ge", "Ge", "Ge", "Ge", "Ge", "Ge", "Ge", "Ge", "Ge", "Ge", "Ge", "Ge", "Ge", "Ge", "Ge", "Ge", "Ge", "Ge", "Ge", "Ge", "Ge", "Ge", "Ge", "Ge", "Ge", "Ge", "Ge", "Ge", "Ge", "Ge", "Ge", "Ge", "Ge", "Ge", "Ge", "Ge", "Ge", "Ge", "Ge", "Ge", "Ge", "Ge", "Ge", "Ge", "Ge", "Ge", "Ge", "Ge", "Ge", "Ge", "Ge", "Ge", "Ge", "Ge", "Ge", "Ge", "Ge", "Ge", "Ge", "Ge", "Ti", "Ti", "Ti", "Ti", "Ti", "Ti", "Ti", "Ti", "Ti", "Ti", "B", "B", "B", "B", "B", "B", "B", "B", "B", "B", "B", "B", "B", "B", "B", "B", "B", "B", "B", "B", "Ti", "Ti", "Ti", "Ti", "Ti", "Ti", "Ti", "Ti", "Ti", "Ti", "B", "B", "B", "B", "B", "B", "B", "B", "B", "B", "B", "B", "B", "B", "B", "B", "B", "B", "B", "B", "Ti", "Ti", "Ti", "Ti", "Ti", "Ti", "Ti", "Ti", "Ti", "Ti", "B", "B", "B", "B", "B", "B", "B", "B", "B", "B", "B", "B", "B", "B", "B", "B", "B", "B", "B", "B", "Ti", "Ti", "Ti", "Ti", "Ti", "Ti", "Ti", "Ti", "Ti", "Ti", "B", "B", "B", "B", "B", "B", "B", "B", "B", "B", "B", "B", "B", "B", "B", "B", "B", "B", "B", "B"], "cartesian_positions_angstrom": [[1.721, 10.099, -16.517], [-3.897, 8.494, -16.512], [-1.093, 9.296, -16.514], [0.519, 2.878, -16.512], [-3.099, 5.284, -16.511], [-1.897, 12.511, -16.511], [-6.704, 7.689, -16.509], [-4.7, 11.712, -16.509], [2.531, 6.89, -16.505], [-0.286, 6.088, -16.504], [-0.093, 11.314, -15.642], [-5.701, 9.694, -15.634], [0.721, 8.083, -15.628], [-2.903, 10.509, -15.629], [-1.292, 4.087, -15.627], [-0.48, 0.856, -15.628], [-4.903, 6.48, -15.619], [1.525, 4.897, -15.618], [-2.096, 7.281, -15.616], [-3.695, 13.717, -15.606], [-1.501, 10.903, -14.772], [-4.303, 10.104, -14.767], [-7.1, 9.301, -14.766], [-2.29, 14.112, -14.754], [-2.7, 3.679, -14.752], [-3.502, 6.883, -14.743], [-5.094, 13.318, -14.744], [2.128, 8.493, -14.746], [0.117, 4.5, -14.736], [-0.689, 7.674, -14.735], [0.304, 9.712, -14.04], [-0.883, 2.46, -14.011], [-6.069, 11.307, -13.981], [-2.535, 8.904, -13.959], [-4.506, 4.853, -13.943], [-5.31, 8.095, -13.939], [1.142, 6.508, -13.936], [-1.699, 5.667, -13.927], [-3.289, 12.104, -13.904], [-4.08, 15.338, -13.899], [0.168, 4.29, -12.486], [-0.696, 7.904, -12.472], [-3.53, 6.86, -12.419], [-2.716, 3.52, -12.365], [-5.07, 13.35, -12.336], [-7.094, 9.328, -12.317], [-1.515, 10.878, -12.308], [2.081, 8.676, -12.313], [-4.346, 10.097, -12.301], [-2.227, 14.117, -12.254], [-0.403, 6.045, -10.909], [-5.836, 9.953, -10.158], [1.964, 5.995, -10.016], [1.349, 10.04, -9.975], [-1.221, 10.106, -9.873], [-2.737, 6.066, -9.837], [-5.416, 6.018, -9.833], [1.983, 3.941, -8.647], [2.006, 8.039, -8.573], [-5.926, 8.057, -8.564], [-2.024, 8.093, -8.553], [-2.122, 3.995, -8.505], [-1.903, 12.042, -8.489], [-0.02, 3.976, -7.182], [-4.023, 12.047, -7.196], [-7.993, 8.04, -7.181], [0.003, 7.946, -7.116], [-3.989, 8.138, -7.066], [0.001, 12.048, -6.96], [-0.001, 1.996, -5.707], [-0.002, 5.958, -5.689], [-0.002, 9.974, -5.664], [-4.004, 6.088, -5.657], [-4.011, 10.114, -5.662], [-4.012, 14.054, -5.731], [-6.02, 6.02, -4.257], [-6.02, 10.033, -4.257], [2.007, 6.02, -4.257], [-2.007, 2.007, -4.257], [-2.007, 6.02, -4.257], [-2.007, 10.033, -4.257], [-6.02, 8.027, -2.838], [-6.02, 12.04, -2.838], [2.007, 8.027, -2.838], [-2.007, 4.013, -2.838], [-2.007, 8.027, -2.838], [-2.007, 12.04, -2.838], [-4.013, 4.013, -1.419], [-4.013, 8.027, -1.419], [-4.013, 12.04, -1.419], [-8.027, 8.027, -1.419], [0.0, 4.013, -1.419], [0.0, 8.027, -1.419], [-4.013, 6.02, 0.0], [-4.013, 10.033, 0.0], [-4.013, 14.047, 0.0], [0.0, 2.007, 0.0], [0.0, 6.02, 0.0], [0.0, 10.033, 0.0], [-2.007, 2.007, 1.419], [-2.007, 6.02, 1.419], [-2.007, 10.033, 1.419], [-6.02, 6.02, 1.419], [-6.02, 10.033, 1.419], [2.007, 6.02, 1.419], [-2.007, 4.013, 2.838], [-2.007, 8.027, 2.838], [-2.007, 12.04, 2.838], [-6.02, 8.027, 2.838], [-6.02, 12.04, 2.838], [2.007, 8.027, 2.838], [-8.027, 8.027, 4.257], [0.0, 4.013, 4.257], [0.0, 8.027, 4.257], [-4.013, 4.013, 4.257], [-4.013, 8.027, 4.257], [-4.013, 12.04, 4.257], [-0.002, 1.997, 5.723], [0.052, 6.025, 5.654], [-0.003, 10.033, 5.706], [-4.073, 6.013, 5.653], [-4.018, 10.042, 5.724], [-4.016, 14.046, 5.656], [-2.012, 6.016, 6.938], [2.056, 6.065, 7.119], [-2.065, 13.991, 7.12], [-1.998, 9.982, 7.166], [-2.024, 2.047, 7.165], [-6.024, 10.028, 7.194], [-1.954, 4.138, 8.478], [-2.076, 7.891, 8.479], [2.029, 4.071, 8.596], [-6.058, 7.957, 8.597], [1.953, 8.079, 8.599], [-1.967, 11.974, 8.602], [-4.023, 7.153, 9.847], [-0.007, 4.877, 9.847], [-3.911, 4.6, 9.873], [-0.118, 7.429, 9.87], [-3.996, 11.72, 10.044], [-0.035, 0.306, 10.043], [-4.016, 14.04, 10.892], [-3.158, 4.066, 12.319], [-0.864, 7.958, 12.323], [-0.275, 4.774, 12.358], [-3.745, 7.247, 12.356], [-4.619, 10.462, 12.389], [0.597, 1.56, 12.388], [1.755, 8.771, 12.541], [-1.766, 11.279, 12.541], [-6.377, 6.468, 12.595], [2.358, 5.55, 12.598], [-1.232, 2.82, 13.959], [-2.789, 9.206, 13.959], [-2.011, 6.013, 13.999], [-0.004, 10.028, 14.002], [1.566, 3.566, 14.022], [-5.588, 8.459, 14.023], [3.604, 7.613, 14.025], [-3.614, 12.438, 14.025], [0.749, 6.804, 14.09], [-4.771, 5.222, 14.09], [1.794, 8.82, 14.793], [-1.803, 11.233, 14.793], [0.594, 1.596, 14.81], [-4.616, 10.43, 14.81], [-2.61, 14.447, 14.812], [2.6, 5.605, 14.813], [-1.013, 8.024, 14.846], [-3.809, 7.227, 14.846], [-0.214, 4.799, 14.847], [-3.009, 4.003, 14.848], [-0.814, 1.202, 15.678], [-3.209, 10.822, 15.679], [-6.025, 10.026, 15.69], [-4.018, 14.039, 15.69], [-2.412, 7.625, 15.698], [-1.611, 4.399, 15.698], [-5.219, 6.834, 15.703], [1.196, 5.19, 15.703], [0.391, 8.429, 15.705], [-0.401, 11.623, 15.705], [-7.03, 8.026, 16.568], [-5.018, 12.028, 16.568], [-2.207, 12.838, 16.572], [2.199, 7.216, 16.572], [1.402, 10.428, 16.577], [-1.41, 9.626, 16.577], [-4.215, 8.83, 16.577], [0.194, 3.198, 16.578], [-0.612, 6.411, 16.589], [-3.409, 5.616, 16.589], [-0.405, 11.626, 17.47], [0.396, 8.426, 17.47], [1.202, 5.203, 17.468], [-4.018, 14.04, 17.46], [-3.212, 10.828, 17.458], [-2.414, 7.626, 17.473], [-1.608, 4.4, 17.473], [-0.81, 1.197, 17.458], [-6.024, 10.026, 17.466], [-5.224, 6.823, 17.469], [-1.811, 11.229, 18.342], [-1.008, 8.023, 18.344], [-0.203, 4.803, 18.344], [2.606, 5.609, 18.34], [-4.618, 10.429, 18.338], [-3.819, 7.223, 18.344], [-3.014, 4.003, 18.344], [1.802, 8.824, 18.341], [0.596, 1.597, 18.338], [-2.615, 14.444, 18.34], [-2.813, 9.226, 19.206], [-2.009, 6.014, 19.202], [-1.207, 2.802, 19.205], [1.604, 3.604, 19.205], [-5.624, 8.424, 19.206], [-4.819, 5.212, 19.203], [-0.003, 10.027, 19.208], [0.8, 6.815, 19.204], [3.607, 7.618, 19.202], [-3.613, 12.436, 19.201], [-1.81, 11.23, 20.087], [-1.007, 8.02, 20.087], [-0.203, 4.807, 20.088], [2.606, 5.61, 20.085], [-4.618, 10.428, 20.085], [-3.817, 7.218, 20.087], [-3.014, 4.005, 20.088], [1.803, 8.822, 20.086], [0.598, 1.597, 20.085], [-2.613, 14.441, 20.085], [-3.215, 10.83, 20.966], [-2.412, 7.619, 20.965], [-1.608, 4.407, 20.966], [1.201, 5.208, 20.966], [-6.024, 10.027, 20.965], [-5.222, 6.816, 20.965], [-0.405, 11.632, 20.966], [0.397, 8.421, 20.964], [-0.806, 1.197, 20.964], [-4.017, 14.038, 20.964], [-4.218, 8.824, 21.846], [-3.412, 5.612, 21.843], [1.402, 10.429, 21.841], [0.198, 3.204, 21.842], [-7.027, 8.02, 21.846], [-2.209, 12.836, 21.843], [-1.409, 9.627, 21.845], [-0.603, 6.414, 21.845], [2.205, 7.217, 21.845], [-5.019, 12.033, 21.841], [-3.214, 10.832, 22.713], [-2.412, 7.618, 22.708], [-1.607, 4.404, 22.712], [1.201, 5.205, 22.711], [-6.023, 10.03, 22.711], [-5.22, 6.813, 22.709], [-0.405, 11.631, 22.712], [0.396, 8.422, 22.708], [-0.806, 1.2, 22.708], [-4.015, 14.034, 22.709], [-4.619, 10.434, 23.589], [-3.815, 7.215, 23.58], [-3.012, 4.004, 23.587], [-0.202, 4.803, 23.591], [0.598, 1.605, 23.587], [-2.609, 14.434, 23.583], [-1.809, 11.233, 23.59], [-1.008, 8.022, 23.582], [1.8, 8.828, 23.577], [2.608, 5.603, 23.585]]}, "structure_relaxed_in_r2scan": {"lattice_angstrom": [[4.013, 8.027, 0.0], [-8.027, 8.027, 0.0], [1.865, -2.458, 40.918]], "species": ["Ti", "Ti", "Ti", "Ti", "Ti", "Ti", "Ti", "Ti", "Ti", "Ti", "B", "B", "B", "B", "B", "B", "B", "B", "B", "B", "B", "B", "B", "B", "B", "B", "B", "B", "B", "B", "Ti", "Ti", "Ti", "Ti", "Ti", "Ti", "Ti", "Ti", "Ti", "Ti", "Ge", "Ge", "Ge", "Ge", "Ge", "Ge", "Ge", "Ge", "Ge", "Ge", "Ge", "Ge", "Ge", "Ge", "Ge", "Ge", "Ge", "Ge", "Ge", "Ge", "Ge", "Ge", "Ge", "Ge", "Ge", "Ge", "Ge", "Ge", "Ge", "Ge", "Ge", "Ge", "Ge", "Ge", "Ge", "Ge", "Ge", "Ge", "Ge", "Ge", "Ge", "Ge", "Ge", "Ge", "Ge", "Ge", "Ge", "Ge", "Ge", "Ge", "Ge", "Ge", "Ge", "Ge", "Ge", "Ge", "Ge", "Ge", "Ge", "Ge", "Ge", "Ge", "Ge", "Ge", "Ge", "Ge", "Ge", "Ge", "Ge", "Ge", "Ge", "Ge", "Ge", "Ge", "Ge", "Ge", "Ge", "Ge", "Ge", "Ge", "Ge", "Ge", "Ge", "Ge", "Ge", "Ge", "Ge", "Ge", "Ge", "Ge", "Ge", "Ge", "Ge", "Ge", "Ge", "Ge", "Ge", "Ge", "Ge", "Ge", "Ge", "Ge", "Ge", "Ge", "Ge", "Ge", "Ge", "Ge", "Ge", "Ge", "Ge", "Ge", "Ti", "Ti", "Ti", "Ti", "Ti", "Ti", "Ti", "Ti", "Ti", "Ti", "B", "B", "B", "B", "B", "B", "B", "B", "B", "B", "B", "B", "B", "B", "B", "B", "B", "B", "B", "B", "Ti", "Ti", "Ti", "Ti", "Ti", "Ti", "Ti", "Ti", "Ti", "Ti", "B", "B", "B", "B", "B", "B", "B", "B", "B", "B", "B", "B", "B", "B", "B", "B", "B", "B", "B", "B", "Ti", "Ti", "Ti", "Ti", "Ti", "Ti", "Ti", "Ti", "Ti", "Ti", "B", "B", "B", "B", "B", "B", "B", "B", "B", "B", "B", "B", "B", "B", "B", "B", "B", "B", "B", "B", "Ti", "Ti", "Ti", "Ti", "Ti", "Ti", "Ti", "Ti", "Ti", "Ti", "B", "B", "B", "B", "B", "B", "B", "B", "B", "B", "B", "B", "B", "B", "B", "B", "B", "B", "B", "B"], "cartesian_positions_angstrom": [[1.742, 10.076, -16.497], [-3.879, 8.474, -16.481], [-1.071, 9.275, -16.487], [0.543, 2.853, -16.487], [-3.078, 5.261, -16.486], [-1.872, 12.488, -16.482], [-6.685, 7.668, -16.479], [-4.673, 11.688, -16.487], [2.555, 6.863, -16.482], [-0.262, 6.061, -16.481], [-0.073, 11.287, -15.614], [-5.678, 9.678, -15.602], [0.744, 8.062, -15.605], [-2.88, 10.484, -15.604], [-1.268, 4.059, -15.608], [-0.457, 0.841, -15.608], [-4.883, 6.467, -15.588], [1.552, 4.863, -15.595], [-2.076, 7.262, -15.595], [-3.668, 13.691, -15.594], [-1.482, 10.882, -14.746], [-4.277, 10.083, -14.734], [-7.082, 9.28, -14.739], [-2.271, 14.09, -14.731], [-2.681, 3.657, -14.735], [-3.481, 6.864, -14.715], [-5.064, 13.287, -14.736], [2.153, 8.468, -14.731], [0.14, 4.468, -14.718], [-0.664, 7.651, -14.717], [0.324, 9.686, -13.999], [-0.859, 2.436, -13.984], [-6.044, 11.303, -13.923], [-2.508, 8.88, -13.922], [-4.492, 4.826, -13.909], [-5.29, 8.084, -13.896], [1.175, 6.474, -13.927], [-1.684, 5.64, -13.941], [-3.273, 12.082, -13.881], [-4.061, 15.308, -13.884], [0.143, 4.296, -12.468], [-0.657, 7.818, -12.482], [-3.459, 6.826, -12.377], [-2.654, 3.504, -12.334], [-5.06, 13.377, -12.243], [-7.071, 9.308, -12.269], [-1.509, 10.839, -12.237], [2.087, 8.657, -12.262], [-4.328, 10.067, -12.253], [-2.22, 14.083, -12.172], [-0.336, 6.023, -10.812], [-5.836, 9.962, -10.098], [2.038, 6.003, -9.947], [1.35, 10.052, -9.933], [-1.208, 10.107, -9.822], [-2.802, 6.093, -9.866], [-5.47, 6.001, -9.76], [1.961, 3.947, -8.597], [2.018, 8.073, -8.538], [-5.938, 8.062, -8.517], [-2.034, 8.074, -8.562], [-2.155, 4.027, -8.51], [-1.93, 12.022, -8.451], [-0.052, 3.993, -7.162], [-4.039, 12.028, -7.156], [-8.002, 8.052, -7.136], [-0.001, 7.944, -7.116], [-3.982, 8.134, -7.05], [-0.013, 12.062, -6.945], [-0.007, 2.012, -5.692], [-0.007, 5.969, -5.681], [-0.003, 9.98, -5.669], [-4.001, 6.088, -5.644], [-4.015, 10.097, -5.643], [-4.013, 14.05, -5.722], [-6.02, 6.02, -4.257], [-6.02, 10.033, -4.257], [2.007, 6.02, -4.257], [-2.007, 2.007, -4.257], [-2.007, 6.02, -4.257], [-2.007, 10.033, -4.257], [-6.02, 8.027, -2.838], [-6.02, 12.04, -2.838], [2.007, 8.027, -2.838], [-2.007, 4.013, -2.838], [-2.007, 8.027, -2.838], [-2.007, 12.04, -2.838], [-4.013, 4.013, -1.419], [-4.013, 8.027, -1.419], [-4.013, 12.04, -1.419], [-8.027, 8.027, -1.419], [0.0, 4.013, -1.419], [0.0, 8.027, -1.419], [-4.013, 6.02, 0.0], [-4.013, 10.033, 0.0], [-4.013, 14.047, 0.0], [0.0, 2.007, 0.0], [0.0, 6.02, 0.0], [0.0, 10.033, 0.0], [-2.007, 2.007, 1.419], [-2.007, 6.02, 1.419], [-2.007, 10.033, 1.419], [-6.02, 6.02, 1.419], [-6.02, 10.033, 1.419], [2.007, 6.02, 1.419], [-2.007, 4.013, 2.838], [-2.007, 8.027, 2.838], [-2.007, 12.04, 2.838], [-6.02, 8.027, 2.838], [-6.02, 12.04, 2.838], [2.007, 8.027, 2.838], [-8.027, 8.027, 4.257], [0.0, 4.013, 4.257], [0.0, 8.027, 4.257], [-4.013, 4.013, 4.257], [-4.013, 8.027, 4.257], [-4.013, 12.04, 4.257], [0.007, 1.995, 5.715], [0.053, 6.026, 5.648], [0.001, 10.033, 5.69], [-4.065, 6.015, 5.648], [-4.02, 10.044, 5.715], [-4.013, 14.047, 5.65], [-2.006, 6.02, 6.924], [2.058, 6.055, 7.103], [-2.057, 14.011, 7.102], [-1.993, 9.987, 7.135], [-2.02, 2.052, 7.136], [-6.02, 10.033, 7.181], [-1.956, 4.139, 8.461], [-2.057, 7.9, 8.462], [2.043, 4.071, 8.59], [-6.055, 7.968, 8.59], [1.953, 8.081, 8.561], [-1.955, 11.985, 8.558], [-4.014, 7.156, 9.814], [0.001, 4.88, 9.814], [-3.914, 4.615, 9.837], [-0.1, 7.421, 9.839], [-3.961, 11.737, 10.002], [-0.051, 0.296, 10.003], [-4.016, 14.042, 10.852], [-3.154, 4.071, 12.257], [-0.866, 7.963, 12.259], [-0.264, 4.741, 12.306], [-3.757, 7.29, 12.307], [-4.571, 10.469, 12.316], [0.553, 1.559, 12.317], [1.789, 8.796, 12.476], [-1.795, 11.26, 12.473], [-6.389, 6.47, 12.576], [2.37, 5.558, 12.576], [-1.214, 2.834, 13.955], [-2.807, 9.195, 13.956], [-2.01, 6.015, 13.986], [-0.003, 10.028, 13.982], [1.588, 3.56, 14.013], [-5.608, 8.468, 14.014], [3.607, 7.627, 14.014], [-3.613, 12.428, 14.015], [0.746, 6.823, 14.066], [-4.765, 5.206, 14.067], [1.796, 8.824, 14.777], [-1.803, 11.231, 14.777], [0.599, 1.606, 14.81], [-4.619, 10.422, 14.809], [-2.61, 14.443, 14.795], [2.604, 5.612, 14.795], [-1.021, 8.032, 14.834], [-3.812, 7.216, 14.83], [-0.208, 4.814, 14.829], [-2.999, 3.997, 14.835], [-0.813, 1.21, 15.666], [-3.207, 10.819, 15.666], [-6.023, 10.028, 15.692], [-4.017, 14.041, 15.676], [-2.415, 7.622, 15.687], [-1.604, 4.407, 15.687], [-5.219, 6.823, 15.684], [1.199, 5.206, 15.684], [0.392, 8.437, 15.683], [-0.398, 11.618, 15.683], [-7.029, 8.028, 16.559], [-5.018, 12.028, 16.559], [-2.208, 12.833, 16.558], [2.201, 7.222, 16.558], [1.404, 10.434, 16.562], [-1.41, 9.621, 16.561], [-4.218, 8.823, 16.563], [0.198, 3.205, 16.563], [-0.612, 6.416, 16.576], [-3.408, 5.612, 16.576], [-0.405, 11.627, 17.442], [0.398, 8.428, 17.442], [1.204, 5.211, 17.441], [-4.017, 14.041, 17.433], [-3.212, 10.828, 17.434], [-2.414, 7.622, 17.447], [-1.606, 4.407, 17.448], [-0.809, 1.201, 17.434], [-6.024, 10.028, 17.445], [-5.224, 6.818, 17.441], [-1.81, 11.227, 18.318], [-1.007, 8.023, 18.32], [-0.202, 4.809, 18.322], [2.607, 5.612, 18.317], [-4.616, 10.426, 18.317], [-3.818, 7.22, 18.321], [-3.013, 4.006, 18.32], [1.802, 8.828, 18.318], [0.596, 1.602, 18.317], [-2.614, 14.443, 18.317], [-2.814, 9.224, 19.184], [-2.01, 6.014, 19.188], [-1.207, 2.804, 19.186], [1.605, 3.606, 19.184], [-5.625, 8.422, 19.184], [-4.821, 5.21, 19.183], [-0.004, 10.028, 19.186], [0.8, 6.818, 19.184], [3.607, 7.62, 19.179], [-3.614, 12.436, 19.179], [-1.81, 11.231, 20.059], [-1.007, 8.022, 20.059], [-0.203, 4.81, 20.061], [2.606, 5.612, 20.057], [-4.618, 10.429, 20.058], [-3.817, 7.219, 20.06], [-3.014, 4.008, 20.061], [1.803, 8.825, 20.058], [0.598, 1.6, 20.058], [-2.614, 14.442, 20.057], [-3.214, 10.83, 20.939], [-2.412, 7.619, 20.939], [-1.608, 4.409, 20.941], [1.201, 5.211, 20.939], [-6.024, 10.028, 20.938], [-5.221, 6.816, 20.937], [-0.405, 11.632, 20.939], [0.397, 8.423, 20.937], [-0.806, 1.199, 20.937], [-4.017, 14.039, 20.937], [-4.219, 8.824, 21.811], [-3.414, 5.613, 21.813], [1.401, 10.43, 21.813], [0.198, 3.205, 21.814], [-7.027, 8.02, 21.813], [-2.21, 12.836, 21.811], [-1.408, 9.627, 21.811], [-0.605, 6.416, 21.816], [2.203, 7.218, 21.814], [-5.021, 12.032, 21.814], [-3.213, 10.831, 22.68], [-2.413, 7.621, 22.678], [-1.61, 4.409, 22.683], [1.2, 5.21, 22.68], [-6.022, 10.027, 22.678], [-5.219, 6.814, 22.678], [-0.405, 11.633, 22.682], [0.395, 8.425, 22.676], [-0.807, 1.199, 22.677], [-4.016, 14.037, 22.678], [-4.618, 10.428, 23.558], [-3.816, 7.218, 23.556], [-3.014, 4.009, 23.562], [-0.205, 4.808, 23.562], [0.599, 1.601, 23.555], [-2.609, 14.438, 23.552], [-1.808, 11.231, 23.558], [-1.009, 8.024, 23.553], [1.799, 8.827, 23.55], [2.604, 5.607, 23.557]]}}, {"contact_face": "(10-10)", "contact_strains_percent": [4.9, -1.5], "area_angstrom2": 80.5, "formula": "B80Ge82Ti49", "electron_barrier_eV": 0.69, "hole_barrier_eV": -0.04, "interface_energy_J_per_m2": 2.43, "rough_electron_barriers_at_the_semiconductors_upper_and_lower_faces_from_the_field_in_its_middle_eV": [0.77, 0.61], "k_mesh": [4, 4, 1], "largest_force_eV_per_angstrom": 0.298, "relaxation_settled": true, "thickest_mixed_layer_angstrom": 0.3, "contact_atoms": 129, "contact_atoms_over_3.6_angstrom_from_the_semiconductors": 85, "structure_from_the_learned_potential": {"lattice_angstrom": [[4.013, 8.027, 0.0], [-8.027, 4.013, 0.0], [4.006, 0.317, 37.974]], "species": ["Ti", "Ti", "Ti", "Ti", "Ti", "Ti", "Ti", "Ti", "B", "B", "B", "B", "B", "B", "B", "B", "B", "B", "B", "B", "B", "B", "B", "B", "Ti", "Ti", "Ti", "Ti", "Ti", "Ti", "Ti", "Ti", "Ge", "Ge", "Ge", "Ge", "Ge", "Ge", "Ge", "Ge", "Ge", "Ge", "Ge", "Ge", "Ge", "Ge", "Ge", "Ge", "Ge", "Ge", "Ge", "Ge", "Ge", "Ge", "Ge", "Ge", "Ge", "Ge", "Ge", "Ge", "Ge", "Ge", "Ge", "Ge", "Ge", "Ge", "Ge", "Ge", "Ge", "Ge", "Ge", "Ge", "Ge", "Ge", "Ge", "Ge", "Ge", "Ge", "Ge", "Ge", "Ge", "Ge", "Ge", "Ge", "Ge", "Ge", "Ge", "Ge", "Ge", "Ge", "Ge", "Ge", "Ge", "Ge", "Ge", "Ge", "Ge", "Ge", "Ge", "Ge", "Ge", "Ge", "Ge", "Ge", "Ge", "Ge", "Ge", "Ti", "Ge", "Ge", "Ge", "Ge", "Ge", "Ge", "Ge", "Ti", "Ti", "Ti", "Ti", "Ti", "Ti", "Ti", "Ti", "B", "B", "B", "B", "B", "B", "B", "B", "B", "B", "B", "B", "B", "B", "B", "B", "Ti", "Ti", "Ti", "Ti", "Ti", "Ti", "Ti", "Ti", "B", "B", "B", "B", "B", "B", "B", "B", "B", "B", "B", "B", "B", "B", "B", "B", "Ti", "Ti", "Ti", "Ti", "Ti", "Ti", "Ti", "Ti", "B", "B", "B", "B", "B", "B", "B", "B", "B", "B", "B", "B", "B", "B", "B", "B", "Ti", "Ti", "Ti", "Ti", "Ti", "Ti", "Ti", "Ti", "B", "B", "B", "B", "B", "B", "B", "B", "B", "B", "B", "B", "B", "B", "B", "B"], "cartesian_positions_angstrom": [[-4.552, 6.98, -16.473], [-3.553, 3.97, -16.469], [-1.54, 7.984, -16.462], [2.47, 5.975, -16.46], [-2.544, 10.997, -16.457], [1.462, 8.99, -16.456], [-0.543, 4.973, -16.448], [0.46, 1.966, -16.448], [-2.551, 5.988, -15.598], [-3.534, 8.969, -15.594], [0.457, 6.991, -15.584], [3.466, 7.993, -15.586], [-5.557, 4.985, -15.589], [1.472, 3.957, -15.576], [-0.541, 9.991, -15.571], [-1.554, 2.973, -15.565], [-4.056, 5.485, -14.777], [-2.036, 9.492, -14.725], [-5.044, 8.469, -14.713], [-1.047, 6.481, -14.718], [-3.049, 2.462, -14.718], [-7.074, 4.488, -14.705], [1.969, 7.484, -14.711], [-0.042, 3.456, -14.69], [-4.048, 10.456, -13.976], [0.993, 5.49, -13.951], [-2.131, 4.508, -13.899], [-0.027, 8.486, -13.878], [-5.018, 3.51, -13.886], [-3.047, 7.469, -13.886], [-6.018, 6.474, -13.872], [-1.066, 1.456, -13.853], [-7.045, 4.264, -12.515], [-0.117, 3.726, -12.515], [2.008, 7.376, -12.378], [-5.013, 8.571, -12.375], [-3.139, 2.537, -12.35], [-2.011, 9.461, -12.288], [-1.01, 6.527, -12.329], [-4.123, 5.881, -11.761], [0.059, 1.924, -10.958], [-2.156, 6.071, -10.102], [2.777, 6.033, -10.043], [-2.202, 1.983, -9.982], [-5.807, 6.062, -9.841], [-2.66, 10.008, -9.864], [-2.002, 4.044, -8.624], [2.015, 7.977, -8.568], [-2.09, 8.007, -8.541], [-6.006, 3.99, -8.524], [-5.925, 8.127, -8.52], [-0.021, 7.997, -7.171], [0.015, 4.06, -7.176], [-3.979, 3.978, -7.129], [-0.002, 0.062, -7.094], [-4.007, 8.001, -7.016], [0.009, 9.998, -5.703], [-4.017, 5.972, -5.662], [-4.009, 10.063, -5.674], [0.003, 2.068, -5.689], [-0.006, 6.027, -5.697], [2.007, 6.02, -4.257], [-2.007, 2.007, -4.257], [-2.007, 6.02, -4.257], [-2.007, 10.033, -4.257], [-6.02, 6.02, -4.257], [2.007, 8.027, -2.838], [-2.007, 4.013, -2.838], [-2.007, 8.027, -2.838], [-6.02, 4.013, -2.838], [-6.02, 8.027, -2.838], [-4.013, 8.027, -1.419], [0.0, 0.0, -1.419], [0.0, 4.013, -1.419], [0.0, 8.027, -1.419], [-4.013, 4.013, -1.419], [-4.013, 10.033, 0.0], [0.0, 2.007, 0.0], [0.0, 6.02, 0.0], [0.0, 10.033, 0.0], [-4.013, 6.02, 0.0], [-2.007, 6.02, 1.419], [-2.007, 10.033, 1.419], [-6.02, 6.02, 1.419], [2.007, 6.02, 1.419], [-2.007, 2.007, 1.419], [-2.007, 8.027, 2.838], [-6.02, 4.013, 2.838], [-6.02, 8.027, 2.838], [2.007, 8.027, 2.838], [-2.007, 4.013, 2.838], [0.0, 4.013, 4.257], [0.0, 8.027, 4.257], [-4.013, 4.013, 4.257], [-4.013, 8.027, 4.257], [0.0, 0.0, 4.257], [-0.031, 5.976, 5.674], [0.008, 10.036, 5.72], [-3.987, 6.023, 5.735], [-4.0, 10.019, 5.703], [-0.042, 2.06, 5.698], [-1.999, 9.834, 7.165], [-6.163, 4.198, 8.067], [-1.966, 5.204, 7.023], [1.961, 5.405, 6.979], [-1.998, 2.593, 7.193], [-6.014, 6.681, 7.056], [-2.539, 8.344, 9.384], [-5.38, 7.368, 9.565], [-3.672, 1.239, 9.584], [-1.555, 5.627, 9.459], [-7.673, 3.019, 9.649], [1.468, 6.194, 9.397], [-4.368, 4.324, 9.689], [-0.601, 2.317, 9.621], [-6.584, 5.28, 10.996], [-1.59, 0.248, 11.034], [0.442, 4.296, 11.035], [-2.529, 3.305, 11.092], [-3.528, 6.327, 11.136], [-0.534, 7.301, 11.114], [-4.575, 9.266, 11.149], [-5.567, 2.267, 11.126], [-2.545, 8.305, 11.844], [-5.57, 7.284, 11.906], [-0.551, 2.276, 11.876], [1.457, 6.284, 11.926], [-7.581, 3.291, 11.889], [-3.554, 1.278, 11.889], [-1.543, 5.291, 11.937], [-4.576, 4.297, 11.89], [0.954, 2.778, 12.739], [-2.053, 1.772, 12.753], [2.949, 6.801, 12.768], [-0.041, 5.782, 12.77], [-3.052, 4.792, 12.775], [-6.078, 3.8, 12.758], [-4.061, 7.793, 12.794], [-1.046, 8.801, 12.787], [-0.051, 0.779, 13.625], [-1.046, 3.78, 13.638], [1.957, 4.784, 13.644], [-5.066, 5.792, 13.636], [0.954, 7.797, 13.645], [-2.047, 6.794, 13.651], [-4.061, 2.787, 13.633], [-3.061, 9.813, 13.639], [-1.052, 8.803, 14.539], [-0.046, 5.789, 14.541], [2.961, 6.8, 14.535], [-4.058, 7.798, 14.542], [-3.058, 4.788, 14.538], [-2.055, 1.776, 14.527], [0.956, 2.777, 14.524], [-6.072, 3.792, 14.528], [-2.556, 8.302, 15.404], [-1.553, 5.289, 15.4], [1.457, 6.294, 15.4], [-5.568, 7.295, 15.397], [-4.566, 4.289, 15.397], [-3.559, 1.279, 15.397], [-0.549, 2.279, 15.392], [-7.574, 3.288, 15.395], [-3.559, 6.294, 16.272], [-2.556, 3.283, 16.265], [0.455, 4.285, 16.266], [-6.57, 5.293, 16.265], [-5.566, 2.284, 16.267], [-0.548, 7.297, 16.269], [-1.553, 0.276, 16.266], [-4.562, 9.306, 16.269], [-2.556, 8.302, 17.148], [-1.553, 5.289, 17.146], [1.458, 6.294, 17.145], [-5.567, 7.297, 17.145], [-4.564, 4.288, 17.144], [-3.559, 1.279, 17.144], [-0.549, 2.281, 17.141], [-7.572, 3.286, 17.143], [-4.062, 7.8, 18.015], [-3.06, 4.789, 18.012], [-0.048, 5.791, 18.011], [0.956, 2.783, 18.013], [-6.068, 3.788, 18.013], [-1.052, 8.804, 18.012], [-2.054, 1.78, 18.01], [2.964, 6.797, 18.011], [-5.065, 5.795, 18.888], [-4.061, 2.784, 18.888], [-1.051, 3.786, 18.887], [-0.047, 0.778, 18.885], [-3.056, 9.807, 18.89], [-2.055, 6.796, 18.886], [0.957, 7.8, 18.882], [1.961, 4.789, 18.887], [-4.062, 7.798, 19.764], [-3.06, 4.792, 19.759], [-0.048, 5.794, 19.756], [0.956, 2.782, 19.762], [-6.068, 3.789, 19.76], [-1.05, 8.801, 19.758], [-2.052, 1.779, 19.757], [2.964, 6.797, 19.757], [-5.565, 7.297, 20.631], [-4.565, 4.295, 20.623], [-1.559, 5.294, 20.618], [-0.549, 2.28, 20.624], [-7.574, 3.288, 20.621], [-2.556, 8.296, 20.627], [-3.554, 1.274, 20.616], [1.461, 6.298, 20.612]]}, "structure_relaxed_in_r2scan": {"lattice_angstrom": [[4.013, 8.027, 0.0], [-8.027, 4.013, 0.0], [4.0, 0.238, 37.919]], "species": ["Ti", "Ti", "Ti", "Ti", "Ti", "Ti", "Ti", "Ti", "B", "B", "B", "B", "B", "B", "B", "B", "B", "B", "B", "B", "B", "B", "B", "B", "Ti", "Ti", "Ti", "Ti", "Ti", "Ti", "Ti", "Ti", "Ge", "Ge", "Ge", "Ge", "Ge", "Ge", "Ge", "Ge", "Ge", "Ge", "Ge", "Ge", "Ge", "Ge", "Ge", "Ge", "Ge", "Ge", "Ge", "Ge", "Ge", "Ge", "Ge", "Ge", "Ge", "Ge", "Ge", "Ge", "Ge", "Ge", "Ge", "Ge", "Ge", "Ge", "Ge", "Ge", "Ge", "Ge", "Ge", "Ge", "Ge", "Ge", "Ge", "Ge", "Ge", "Ge", "Ge", "Ge", "Ge", "Ge", "Ge", "Ge", "Ge", "Ge", "Ge", "Ge", "Ge", "Ge", "Ge", "Ge", "Ge", "Ge", "Ge", "Ge", "Ge", "Ge", "Ge", "Ge", "Ge", "Ge", "Ge", "Ge", "Ge", "Ge", "Ge", "Ti", "Ge", "Ge", "Ge", "Ge", "Ge", "Ge", "Ge", "Ti", "Ti", "Ti", "Ti", "Ti", "Ti", "Ti", "Ti", "B", "B", "B", "B", "B", "B", "B", "B", "B", "B", "B", "B", "B", "B", "B", "B", "Ti", "Ti", "Ti", "Ti", "Ti", "Ti", "Ti", "Ti", "B", "B", "B", "B", "B", "B", "B", "B", "B", "B", "B", "B", "B", "B", "B", "B", "Ti", "Ti", "Ti", "Ti", "Ti", "Ti", "Ti", "Ti", "B", "B", "B", "B", "B", "B", "B", "B", "B", "B", "B", "B", "B", "B", "B", "B", "Ti", "Ti", "Ti", "Ti", "Ti", "Ti", "Ti", "Ti", "B", "B", "B", "B", "B", "B", "B", "B", "B", "B", "B", "B", "B", "B", "B", "B"], "cartesian_positions_angstrom": [[-4.599, 7.011, -16.452], [-3.608, 4.017, -16.45], [-1.594, 8.022, -16.436], [2.418, 6.014, -16.444], [-2.6, 11.038, -16.433], [1.406, 9.032, -16.436], [-0.597, 5.016, -16.431], [0.409, 2.001, -16.432], [-2.602, 6.023, -15.572], [-3.591, 9.005, -15.568], [0.402, 7.035, -15.578], [3.41, 8.035, -15.565], [-5.607, 5.022, -15.568], [1.423, 3.988, -15.564], [-0.597, 10.037, -15.554], [-1.608, 3.011, -15.539], [-4.108, 5.517, -14.744], [-2.094, 9.532, -14.71], [-5.1, 8.503, -14.709], [-1.097, 6.525, -14.713], [-3.111, 2.499, -14.703], [-7.123, 4.531, -14.69], [1.906, 7.529, -14.701], [-0.089, 3.492, -14.676], [-4.108, 10.505, -13.95], [0.924, 5.532, -13.957], [-2.185, 4.542, -13.863], [-0.095, 8.523, -13.854], [-5.061, 3.553, -13.858], [-3.116, 7.5, -13.842], [-6.056, 6.51, -13.862], [-1.12, 1.492, -13.837], [-7.069, 4.334, -12.505], [-0.123, 3.763, -12.485], [1.934, 7.41, -12.386], [-5.133, 8.665, -12.304], [-3.168, 2.554, -12.304], [-2.09, 9.529, -12.256], [-1.084, 6.534, -12.329], [-4.158, 5.941, -11.72], [0.058, 1.968, -10.903], [-2.165, 6.076, -10.069], [2.782, 5.947, -9.966], [-2.216, 1.962, -9.979], [-5.808, 6.044, -9.801], [-2.675, 9.978, -9.823], [-1.982, 4.028, -8.611], [2.011, 7.928, -8.577], [-2.072, 7.991, -8.5], [-6.011, 3.966, -8.517], [-5.888, 8.088, -8.443], [0.0, 7.984, -7.146], [0.026, 4.04, -7.151], [-3.976, 3.969, -7.125], [-0.009, 0.05, -7.097], [-3.972, 7.977, -6.966], [0.014, 9.996, -5.701], [-4.014, 5.95, -5.644], [-4.01, 10.056, -5.67], [0.005, 2.046, -5.685], [-0.006, 6.014, -5.686], [2.007, 6.02, -4.257], [-2.007, 2.007, -4.257], [-2.007, 6.02, -4.257], [-2.007, 10.033, -4.257], [-6.02, 6.02, -4.257], [2.007, 8.027, -2.838], [-2.007, 4.013, -2.838], [-2.007, 8.027, -2.838], [-6.02, 4.013, -2.838], [-6.02, 8.027, -2.838], [-4.013, 8.027, -1.419], [0.0, 0.0, -1.419], [0.0, 4.013, -1.419], [0.0, 8.027, -1.419], [-4.013, 4.013, -1.419], [-4.013, 10.033, 0.0], [0.0, 2.007, 0.0], [0.0, 6.02, 0.0], [0.0, 10.033, 0.0], [-4.013, 6.02, 0.0], [-2.007, 6.02, 1.419], [-2.007, 10.033, 1.419], [-6.02, 6.02, 1.419], [2.007, 6.02, 1.419], [-2.007, 2.007, 1.419], [-2.007, 8.027, 2.838], [-6.02, 4.013, 2.838], [-6.02, 8.027, 2.838], [2.007, 8.027, 2.838], [-2.007, 4.013, 2.838], [0.0, 4.013, 4.257], [0.0, 8.027, 4.257], [-4.013, 4.013, 4.257], [-4.013, 8.027, 4.257], [0.0, 0.0, 4.257], [-0.006, 5.99, 5.659], [0.067, 10.032, 5.743], [-3.978, 6.033, 5.75], [-3.951, 10.024, 5.7], [0.071, 2.074, 5.705], [-1.941, 9.709, 7.153], [-6.265, 4.076, 7.996], [-1.94, 5.237, 6.989], [1.987, 5.478, 6.955], [-1.87, 2.664, 7.091], [-5.948, 6.871, 7.048], [-2.601, 8.302, 9.348], [-5.407, 7.256, 9.505], [-3.711, 1.188, 9.589], [-1.612, 5.548, 9.43], [-7.769, 2.976, 9.617], [1.422, 6.19, 9.395], [-4.464, 4.298, 9.649], [-0.738, 2.257, 9.508], [-6.698, 5.241, 10.952], [-1.653, 0.213, 11.048], [0.38, 4.235, 11.003], [-2.612, 3.264, 11.07], [-3.604, 6.265, 11.091], [-0.594, 7.246, 11.084], [-4.656, 9.207, 11.103], [-5.631, 2.244, 11.074], [-2.62, 8.257, 11.812], [-5.637, 7.241, 11.882], [-0.627, 2.234, 11.865], [1.389, 6.237, 11.911], [-7.648, 3.236, 11.858], [-3.636, 1.236, 11.862], [-1.616, 5.244, 11.906], [-4.643, 4.254, 11.87], [0.885, 2.732, 12.714], [-2.123, 1.736, 12.731], [2.891, 6.751, 12.738], [-0.107, 5.735, 12.744], [-3.121, 4.748, 12.748], [-6.144, 3.757, 12.726], [-4.128, 7.746, 12.76], [-1.119, 8.763, 12.745], [-0.119, 0.739, 13.598], [-1.106, 3.738, 13.606], [1.891, 4.737, 13.614], [-5.136, 5.749, 13.603], [0.889, 7.752, 13.617], [-2.112, 6.756, 13.614], [-4.126, 2.747, 13.614], [-3.125, 9.759, 13.612], [-1.115, 8.763, 14.497], [-0.109, 5.743, 14.504], [2.9, 6.753, 14.498], [-4.122, 7.753, 14.503], [-3.124, 4.75, 14.5], [-2.121, 1.737, 14.494], [0.891, 2.735, 14.489], [-6.136, 3.75, 14.488], [-2.616, 8.26, 15.368], [-1.613, 5.247, 15.367], [1.397, 6.25, 15.367], [-5.631, 7.254, 15.366], [-4.628, 4.249, 15.365], [-3.621, 1.236, 15.365], [-0.613, 2.239, 15.361], [-7.635, 3.246, 15.363], [-3.619, 6.255, 16.234], [-2.618, 3.243, 16.232], [0.395, 4.244, 16.233], [-6.631, 5.251, 16.23], [-5.628, 2.242, 16.232], [-0.611, 7.257, 16.232], [-1.615, 0.234, 16.23], [-4.62, 9.264, 16.233], [-2.615, 8.261, 17.113], [-1.612, 5.249, 17.112], [1.399, 6.254, 17.112], [-5.627, 7.257, 17.112], [-4.625, 4.248, 17.111], [-3.619, 1.239, 17.112], [-0.61, 2.241, 17.11], [-7.632, 3.246, 17.111], [-4.121, 7.758, 17.982], [-3.118, 4.75, 17.98], [-0.106, 5.75, 17.979], [0.897, 2.744, 17.982], [-6.127, 3.748, 17.981], [-1.111, 8.762, 17.98], [-2.113, 1.739, 17.979], [2.905, 6.756, 17.978], [-5.124, 5.756, 18.862], [-4.12, 2.743, 18.863], [-1.113, 3.746, 18.859], [-0.106, 0.738, 18.856], [-3.114, 9.766, 18.864], [-2.115, 6.755, 18.857], [0.899, 7.76, 18.855], [1.904, 4.75, 18.861], [-4.121, 7.759, 19.732], [-3.118, 4.752, 19.727], [-0.105, 5.752, 19.723], [0.896, 2.744, 19.73], [-6.127, 3.752, 19.728], [-1.108, 8.76, 19.725], [-2.11, 1.738, 19.727], [2.905, 6.759, 19.724], [-5.623, 7.258, 20.606], [-4.623, 4.253, 20.597], [-1.616, 5.251, 20.591], [-0.609, 2.242, 20.596], [-7.633, 3.252, 20.588], [-2.615, 8.253, 20.596], [-3.613, 1.233, 20.59], [1.404, 6.259, 20.589]]}}, {"contact_face": "(10-11)", "contact_strains_percent": [-0.5, -3.4], "area_angstrom2": 96.6, "formula": "B111Ge87Ti58", "electron_barrier_eV": 0.35, "hole_barrier_eV": 0.3, "interface_energy_J_per_m2": 2.75, "depth_of_the_deepest_atom_whose_bonding_differs_from_the_bulks_angstrom": 4.2, "k_mesh": [4, 2, 1], "largest_force_eV_per_angstrom": 0.097, "relaxation_settled": true, "thickest_mixed_layer_angstrom": 1.2, "contact_atoms": 169, "contact_atoms_over_3.6_angstrom_from_the_semiconductors": 116, "structure_from_the_learned_potential": {"lattice_angstrom": [[8.027, 0.0, 0.0], [0.0, 12.04, 0.0], [-2.179, -3.352, 35.518]], "species": ["B", "B", "B", "B", "B", "B", "B", "B", "Ti", "Ti", "Ti", "Ti", "Ti", "Ti", "Ti", "Ti", "B", "B", "B", "B", "B", "B", "B", "B", "B", "B", "B", "B", "B", "B", "B", "B", "Ti", "Ti", "Ti", "Ti", "Ti", "Ti", "Ti", "Ti", "B", "B", "B", "B", "B", "B", "B", "Ge", "Ge", "Ti", "Ti", "Ge", "Ge", "Ge", "Ge", "Ge", "Ge", "Ge", "Ge", "Ge", "Ge", "Ge", "Ge", "Ge", "Ge", "Ge", "Ge", "Ge", "Ge", "Ge", "Ge", "Ge", "Ge", "Ge", "Ge", "Ge", "Ge", "Ge", "Ge", "Ge", "Ge", "Ge", "Ge", "Ge", "Ge", "Ge", "Ge", "Ge", "Ge", "Ge", "Ge", "Ge", "Ge", "Ge", "Ge", "Ge", "Ge", "Ge", "Ge", "Ge", "Ge", "Ge", "Ge", "Ge", "Ge", "Ge", "Ge", "Ge", "Ge", "Ge", "Ge", "Ge", "Ge", "Ge", "Ge", "Ge", "Ge", "Ge", "Ge", "Ge", "Ge", "Ge", "Ge", "Ge", "Ge", "Ge", "Ge", "Ge", "Ge", "Ge", "Ge", "Ge", "Ge", "Ge", "Ge", "Ge", "B", "B", "B", "B", "B", "B", "B", "B", "Ti", "Ti", "Ti", "Ti", "Ti", "Ti", "Ti", "Ti", "B", "B", "B", "B", "B", "B", "B", "B", "B", "B", "B", "B", "B", "B", "B", "B", "Ti", "Ti", "Ti", "Ti", "Ti", "Ti", "Ti", "Ti", "B", "B", "B", "B", "B", "B", "B", "B", "B", "B", "B", "B", "B", "B", "B", "B", "Ti", "Ti", "Ti", "Ti", "Ti", "Ti", "Ti", "Ti", "B", "B", "B", "B", "B", "B", "B", "B", "B", "B", "B", "B", "B", "B", "B", "B", "Ti", "Ti", "Ti", "Ti", "Ti", "Ti", "Ti", "Ti", "B", "B", "B", "B", "B", "B", "B", "B", "B", "B", "B", "B", "B", "B", "B", "B", "Ti", "Ti", "Ti", "Ti", "Ti", "Ti", "Ti", "Ti", "B", "B", "B", "B", "B", "B", "B", "B"], "cartesian_positions_angstrom": [[1.623, 3.597, -13.516], [5.634, 5.103, -13.515], [1.618, 0.575, -13.496], [5.637, 2.086, -13.494], [5.636, 11.109, -13.484], [5.639, 8.102, -13.489], [1.625, 6.604, -13.488], [1.626, 9.601, -13.475], [3.361, 2.083, -13.182], [7.37, 3.604, -13.201], [7.376, 6.605, -13.166], [3.362, 5.106, -13.171], [7.375, 9.595, -13.147], [3.367, 11.102, -13.146], [7.375, 0.578, -13.128], [3.363, 8.101, -13.116], [5.086, 3.597, -12.855], [1.076, 2.088, -12.832], [1.08, 5.098, -12.834], [5.1, 6.604, -12.824], [5.109, 0.579, -12.803], [1.079, 11.11, -12.799], [5.102, 9.596, -12.803], [1.09, 8.099, -12.79], [4.017, 3.6, -11.47], [8.045, 11.045, -11.428], [8.04, 2.184, -11.457], [4.044, 0.581, -11.418], [8.052, 5.106, -11.42], [8.059, 8.086, -11.392], [4.02, 6.588, -11.413], [4.023, 9.597, -11.39], [1.788, 0.598, -11.178], [1.75, 3.588, -11.176], [5.77, 5.092, -11.178], [5.74, 11.077, -11.132], [5.738, 2.172, -11.111], [5.764, 8.078, -11.097], [1.765, 6.563, -11.096], [1.767, 9.617, -11.08], [3.503, 2.095, -10.865], [7.489, 3.633, -10.88], [7.523, 6.587, -10.792], [3.499, 5.076, -10.848], [7.524, 9.583, -10.766], [3.503, 11.124, -10.798], [3.51, 8.082, -10.666], [7.547, 0.633, -10.21], [2.74, 2.092, -9.008], [4.036, 9.749, -9.025], [4.019, 6.308, -9.025], [6.567, 6.522, -8.936], [6.562, 9.343, -8.897], [1.994, 8.062, -8.86], [6.124, 3.869, -8.793], [1.899, 4.456, -8.664], [1.99, 11.706, -8.639], [6.038, 11.78, -8.406], [4.039, 4.033, -7.282], [0.064, 8.008, -7.261], [7.998, 4.063, -7.153], [3.962, 12.037, -7.098], [4.026, 8.033, -7.083], [0.066, 11.958, -7.026], [4.017, 2.066, -5.716], [4.017, 5.991, -5.697], [4.008, 10.038, -5.656], [0.012, 2.026, -5.716], [-0.014, 6.048, -5.695], [0.017, 9.94, -5.654], [6.02, 10.033, -4.257], [6.02, 2.007, -4.257], [6.02, 6.02, -4.257], [2.007, 10.033, -4.257], [2.007, 2.007, -4.257], [2.007, 6.02, -4.257], [6.02, 12.04, -2.838], [6.02, 4.013, -2.838], [6.02, 8.027, -2.838], [2.007, 12.04, -2.838], [2.007, 4.013, -2.838], [2.007, 8.027, -2.838], [0.0, 8.027, -1.419], [0.0, 0.0, -1.419], [0.0, 4.013, -1.419], [4.013, 8.027, -1.419], [4.013, 0.0, -1.419], [4.013, 4.013, -1.419], [0.0, 10.033, 0.0], [0.0, 2.007, 0.0], [0.0, 6.02, 0.0], [4.013, 10.033, 0.0], [4.013, 2.007, 0.0], [4.013, 6.02, 0.0], [2.007, 6.02, 1.419], [2.007, 10.033, 1.419], [2.007, 2.007, 1.419], [6.02, 6.02, 1.419], [6.02, 10.033, 1.419], [6.02, 2.007, 1.419], [2.007, 8.027, 2.838], [2.007, 12.04, 2.838], [2.007, 4.013, 2.838], [6.02, 8.027, 2.838], [6.02, 12.04, 2.838], [6.02, 4.013, 2.838], [4.013, 4.013, 4.257], [4.013, 8.027, 4.257], [4.013, 0.0, 4.257], [8.027, 4.013, 4.257], [8.027, 8.027, 4.257], [8.027, 0.0, 4.257], [4.007, 6.014, 5.63], [4.037, 10.034, 5.717], [4.008, 2.019, 5.713], [8.02, 6.007, 5.712], [8.05, 10.032, 5.718], [8.02, 2.011, 5.63], [2.064, 5.994, 7.091], [5.945, 5.993, 7.086], [1.933, 2.026, 7.085], [6.079, 2.028, 7.093], [6.043, 9.965, 7.177], [2.031, 10.093, 7.179], [5.963, 12.048, 8.507], [1.947, 8.009, 8.511], [2.054, 3.999, 8.576], [6.065, 4.022, 8.58], [5.879, 7.923, 8.61], [1.867, 0.095, 8.61], [3.976, 0.591, 9.827], [7.985, 7.423, 9.827], [4.069, 3.218, 9.861], [0.061, 4.795, 9.862], [3.775, 7.858, 10.108], [7.788, 0.142, 10.107], [3.459, 6.305, 11.764], [7.472, 1.698, 11.764], [7.474, 10.798, 11.778], [3.461, 9.245, 11.782], [3.468, 0.243, 11.83], [7.481, 7.758, 11.833], [7.46, 4.734, 11.846], [3.447, 3.269, 11.846], [5.178, 4.747, 12.17], [1.166, 3.256, 12.172], [1.174, 9.256, 12.189], [5.187, 10.786, 12.19], [1.162, 6.266, 12.201], [5.176, 1.736, 12.201], [1.176, 0.241, 12.232], [5.19, 7.76, 12.234], [2.9, 10.758, 12.346], [6.913, 9.284, 12.346], [2.893, 4.789, 12.362], [6.906, 3.214, 12.362], [6.903, 6.25, 12.432], [2.89, 1.752, 12.43], [2.888, 7.767, 12.484], [6.901, 0.235, 12.484], [5.875, 3.237, 13.835], [1.862, 4.766, 13.836], [1.868, 10.761, 13.841], [5.881, 9.28, 13.841], [1.858, 1.751, 13.859], [5.871, 6.251, 13.86], [1.845, 7.764, 13.875], [5.859, 0.236, 13.875], [3.588, 6.267, 14.185], [7.602, 1.735, 14.183], [3.592, 9.262, 14.186], [7.605, 10.778, 14.185], [3.589, 3.26, 14.181], [3.588, 0.234, 14.185], [7.603, 4.742, 14.182], [7.601, 7.767, 14.187], [5.322, 4.747, 14.512], [1.31, 3.255, 14.512], [1.306, 9.271, 14.523], [5.32, 10.768, 14.523], [1.316, 0.234, 14.527], [1.303, 6.256, 14.527], [5.33, 7.767, 14.529], [5.316, 1.746, 14.525], [4.258, 7.765, 15.9], [0.242, 6.257, 15.899], [4.256, 10.77, 15.899], [0.244, 9.27, 15.9], [4.255, 1.746, 15.896], [0.245, 0.236, 15.897], [4.259, 4.753, 15.894], [0.245, 3.25, 15.893], [1.985, 10.772, 16.227], [5.998, 9.268, 16.228], [1.984, 1.746, 16.226], [5.995, 0.238, 16.231], [1.985, 4.755, 16.225], [5.998, 3.249, 16.223], [1.982, 7.763, 16.235], [5.998, 6.258, 16.229], [3.722, 9.266, 16.578], [7.736, 7.762, 16.577], [3.722, 0.238, 16.573], [7.735, 10.772, 16.576], [3.722, 3.251, 16.573], [7.737, 1.744, 16.571], [3.724, 6.258, 16.575], [7.735, 4.752, 16.575], [2.653, 9.266, 17.938], [6.666, 7.762, 17.938], [2.652, 0.238, 17.931], [6.665, 10.771, 17.935], [2.652, 3.251, 17.933], [6.666, 1.745, 17.931], [2.653, 6.258, 17.938], [6.666, 4.754, 17.935], [0.38, 0.239, 18.269], [4.393, 10.771, 18.273], [0.38, 3.251, 18.272], [4.393, 1.746, 18.268], [0.38, 6.258, 18.278], [4.394, 4.756, 18.273], [0.38, 9.266, 18.276], [4.394, 7.762, 18.278], [2.118, 10.771, 18.613], [6.131, 9.265, 18.618], [2.118, 1.746, 18.61], [6.131, 0.238, 18.61], [2.118, 4.754, 18.618], [6.132, 3.25, 18.612], [2.118, 7.76, 18.621], [6.132, 6.258, 18.619], [1.046, 10.771, 19.969], [5.062, 9.265, 19.983], [1.047, 1.748, 19.968], [5.059, 0.238, 19.965], [1.049, 4.754, 19.983], [5.062, 3.252, 19.97], [1.048, 7.758, 19.983], [5.062, 6.258, 19.981], [6.802, 1.749, 20.31], [2.787, 0.238, 20.306], [6.804, 4.754, 20.326], [2.79, 3.253, 20.318], [6.802, 7.758, 20.327], [2.79, 6.257, 20.33], [6.8, 10.772, 20.315], [2.79, 9.265, 20.323], [0.512, 0.241, 20.639], [4.527, 10.769, 20.652], [0.514, 3.253, 20.658], [4.524, 1.75, 20.64], [0.514, 6.253, 20.669], [4.527, 4.753, 20.656], [0.511, 9.263, 20.654], [4.529, 7.76, 20.668]]}, "structure_relaxed_in_r2scan": {"lattice_angstrom": [[8.027, 0.0, 0.0], [0.0, 12.04, 0.0], [-2.193, -3.347, 35.508]], "species": ["B", "B", "B", "B", "B", "B", "B", "B", "Ti", "Ti", "Ti", "Ti", "Ti", "Ti", "Ti", "Ti", "B", "B", "B", "B", "B", "B", "B", "B", "B", "B", "B", "B", "B", "B", "B", "B", "Ti", "Ti", "Ti", "Ti", "Ti", "Ti", "Ti", "Ti", "B", "B", "B", "B", "B", "B", "B", "Ge", "Ge", "Ti", "Ti", "Ge", "Ge", "Ge", "Ge", "Ge", "Ge", "Ge", "Ge", "Ge", "Ge", "Ge", "Ge", "Ge", "Ge", "Ge", "Ge", "Ge", "Ge", "Ge", "Ge", "Ge", "Ge", "Ge", "Ge", "Ge", "Ge", "Ge", "Ge", "Ge", "Ge", "Ge", "Ge", "Ge", "Ge", "Ge", "Ge", "Ge", "Ge", "Ge", "Ge", "Ge", "Ge", "Ge", "Ge", "Ge", "Ge", "Ge", "Ge", "Ge", "Ge", "Ge", "Ge", "Ge", "Ge", "Ge", "Ge", "Ge", "Ge", "Ge", "Ge", "Ge", "Ge", "Ge", "Ge", "Ge", "Ge", "Ge", "Ge", "Ge", "Ge", "Ge", "Ge", "Ge", "Ge", "Ge", "Ge", "Ge", "Ge", "Ge", "Ge", "Ge", "Ge", "Ge", "Ge", "Ge", "B", "B", "B", "B", "B", "B", "B", "B", "Ti", "Ti", "Ti", "Ti", "Ti", "Ti", "Ti", "Ti", "B", "B", "B", "B", "B", "B", "B", "B", "B", "B", "B", "B", "B", "B", "B", "B", "Ti", "Ti", "Ti", "Ti", "Ti", "Ti", "Ti", "Ti", "B", "B", "B", "B", "B", "B", "B", "B", "B", "B", "B", "B", "B", "B", "B", "B", "Ti", "Ti", "Ti", "Ti", "Ti", "Ti", "Ti", "Ti", "B", "B", "B", "B", "B", "B", "B", "B", "B", "B", "B", "B", "B", "B", "B", "B", "Ti", "Ti", "Ti", "Ti", "Ti", "Ti", "Ti", "Ti", "B", "B", "B", "B", "B", "B", "B", "B", "B", "B", "B", "B", "B", "B", "B", "B", "Ti", "Ti", "Ti", "Ti", "Ti", "Ti", "Ti", "Ti", "B", "B", "B", "B", "B", "B", "B", "B"], "cartesian_positions_angstrom": [[1.64, 3.596, -13.502], [5.655, 5.101, -13.51], [1.641, 0.574, -13.479], [5.659, 2.085, -13.483], [5.659, 11.111, -13.481], [5.662, 8.102, -13.493], [1.645, 6.602, -13.476], [1.644, 9.602, -13.468], [3.371, 2.084, -13.16], [7.383, 3.6, -13.193], [7.393, 6.604, -13.165], [3.381, 5.104, -13.17], [7.392, 9.593, -13.151], [3.386, 11.106, -13.146], [7.389, 0.582, -13.13], [3.383, 8.103, -13.117], [5.103, 3.596, -12.849], [1.09, 2.085, -12.808], [1.092, 5.102, -12.822], [5.113, 6.607, -12.827], [5.118, 0.579, -12.807], [1.091, 11.11, -12.798], [5.117, 9.595, -12.816], [1.101, 8.098, -12.793], [4.042, 3.603, -11.456], [8.065, 11.037, -11.43], [8.063, 2.191, -11.414], [4.06, 0.58, -11.424], [8.067, 5.11, -11.417], [8.067, 8.084, -11.412], [4.038, 6.596, -11.426], [4.036, 9.592, -11.416], [1.803, 0.58, -11.167], [1.771, 3.607, -11.182], [5.777, 5.105, -11.192], [5.744, 11.051, -11.154], [5.74, 2.172, -11.146], [5.772, 8.087, -11.13], [1.778, 6.569, -11.08], [1.784, 9.608, -11.061], [3.521, 2.094, -10.852], [7.506, 3.644, -10.868], [7.541, 6.594, -10.793], [3.511, 5.091, -10.878], [7.547, 9.574, -10.785], [3.525, 11.112, -10.839], [3.535, 8.088, -10.691], [7.53, 0.613, -10.245], [2.683, 2.102, -9.014], [4.054, 9.767, -9.072], [4.014, 6.283, -9.051], [6.554, 6.534, -8.967], [6.576, 9.327, -8.949], [1.981, 8.062, -8.84], [6.094, 3.886, -8.813], [1.874, 4.457, -8.666], [1.925, 11.742, -8.655], [6.065, 11.738, -8.395], [4.036, 4.021, -7.274], [0.082, 8.004, -7.262], [7.978, 4.075, -7.152], [3.948, 12.055, -7.122], [4.035, 8.03, -7.114], [0.075, 11.952, -6.983], [4.019, 2.068, -5.697], [4.007, 5.993, -5.695], [4.005, 10.038, -5.667], [0.01, 2.038, -5.711], [-0.018, 6.048, -5.692], [0.005, 9.929, -5.648], [6.02, 10.033, -4.257], [6.02, 2.007, -4.257], [6.02, 6.02, -4.257], [2.007, 10.033, -4.257], [2.007, 2.007, -4.257], [2.007, 6.02, -4.257], [6.02, 12.04, -2.838], [6.02, 4.013, -2.838], [6.02, 8.027, -2.838], [2.007, 12.04, -2.838], [2.007, 4.013, -2.838], [2.007, 8.027, -2.838], [0.0, 8.027, -1.419], [0.0, 0.0, -1.419], [0.0, 4.013, -1.419], [4.013, 8.027, -1.419], [4.013, 0.0, -1.419], [4.013, 4.013, -1.419], [0.0, 10.033, 0.0], [0.0, 2.007, 0.0], [0.0, 6.02, 0.0], [4.013, 10.033, 0.0], [4.013, 2.007, 0.0], [4.013, 6.02, 0.0], [2.007, 6.02, 1.419], [2.007, 10.033, 1.419], [2.007, 2.007, 1.419], [6.02, 6.02, 1.419], [6.02, 10.033, 1.419], [6.02, 2.007, 1.419], [2.007, 8.027, 2.838], [2.007, 12.04, 2.838], [2.007, 4.013, 2.838], [6.02, 8.027, 2.838], [6.02, 12.04, 2.838], [6.02, 4.013, 2.838], [4.013, 4.013, 4.257], [4.013, 8.027, 4.257], [4.013, 0.0, 4.257], [8.027, 4.013, 4.257], [8.027, 8.027, 4.257], [8.027, 0.0, 4.257], [3.981, 6.015, 5.626], [3.993, 10.035, 5.722], [3.973, 2.018, 5.72], [7.984, 6.006, 5.72], [8.007, 10.03, 5.722], [7.994, 2.011, 5.627], [2.03, 6.002, 7.086], [5.902, 5.992, 7.103], [1.89, 2.031, 7.101], [6.045, 2.021, 7.089], [5.993, 9.958, 7.184], [1.979, 10.103, 7.184], [5.894, 12.044, 8.503], [1.879, 8.015, 8.502], [2.028, 4.014, 8.577], [6.039, 4.009, 8.58], [5.804, 7.925, 8.634], [1.794, 0.097, 8.629], [3.91, 0.627, 9.803], [7.925, 7.389, 9.803], [4.03, 3.182, 9.846], [0.02, 4.834, 9.843], [3.658, 7.829, 10.147], [7.678, 0.187, 10.144], [3.467, 6.311, 11.759], [7.482, 1.7, 11.761], [7.494, 10.806, 11.79], [3.476, 9.245, 11.788], [3.485, 0.252, 11.824], [7.499, 7.76, 11.826], [7.478, 4.738, 11.838], [3.462, 3.273, 11.838], [5.212, 4.763, 12.196], [1.198, 3.249, 12.199], [1.21, 9.272, 12.21], [5.222, 10.778, 12.21], [1.195, 6.271, 12.217], [5.209, 1.738, 12.217], [1.215, 0.242, 12.228], [5.229, 7.767, 12.227], [2.93, 10.766, 12.346], [6.943, 9.285, 12.343], [2.921, 4.793, 12.354], [6.933, 3.218, 12.351], [6.93, 6.254, 12.422], [2.919, 1.756, 12.425], [2.913, 7.772, 12.487], [6.924, 0.239, 12.483], [5.901, 3.248, 13.817], [1.888, 4.763, 13.818], [1.896, 10.772, 13.825], [5.908, 9.277, 13.824], [1.885, 1.751, 13.842], [5.898, 6.259, 13.842], [1.872, 7.77, 13.861], [5.886, 0.239, 13.861], [3.613, 6.272, 14.164], [7.627, 1.738, 14.166], [3.62, 9.265, 14.165], [7.633, 10.784, 14.168], [3.621, 3.262, 14.166], [3.618, 0.24, 14.173], [7.635, 4.749, 14.166], [7.63, 7.77, 14.173], [5.349, 4.754, 14.5], [1.335, 3.257, 14.5], [1.33, 9.278, 14.511], [5.345, 10.771, 14.512], [1.336, 0.239, 14.508], [1.327, 6.26, 14.514], [5.351, 7.77, 14.51], [5.341, 1.751, 14.512], [4.282, 7.767, 15.892], [0.269, 6.26, 15.893], [4.282, 10.773, 15.892], [0.269, 9.274, 15.892], [4.281, 1.75, 15.889], [0.269, 0.242, 15.891], [4.282, 4.758, 15.885], [0.269, 3.253, 15.886], [2.005, 10.776, 16.22], [6.018, 9.273, 16.222], [2.006, 1.749, 16.217], [6.016, 0.244, 16.223], [2.004, 4.759, 16.216], [6.017, 3.251, 16.217], [2.003, 7.766, 16.228], [6.019, 6.261, 16.217], [3.737, 9.27, 16.561], [7.752, 7.768, 16.561], [3.738, 0.242, 16.557], [7.751, 10.778, 16.561], [3.738, 3.256, 16.556], [7.752, 1.748, 16.556], [3.738, 6.263, 16.558], [7.753, 4.756, 16.559], [2.671, 9.27, 17.937], [6.684, 7.767, 17.934], [2.671, 0.242, 17.931], [6.685, 10.776, 17.934], [2.67, 3.255, 17.93], [6.686, 1.748, 17.93], [2.672, 6.262, 17.936], [6.685, 4.758, 17.93], [0.39, 0.244, 18.262], [4.406, 10.776, 18.263], [0.392, 3.255, 18.266], [4.407, 1.749, 18.261], [0.392, 6.261, 18.271], [4.408, 4.757, 18.263], [0.39, 9.269, 18.268], [4.406, 7.767, 18.27], [2.125, 10.775, 18.597], [6.141, 9.27, 18.602], [2.127, 1.75, 18.593], [6.141, 0.242, 18.596], [2.129, 4.76, 18.602], [6.143, 3.254, 18.595], [2.128, 7.765, 18.605], [6.14, 6.262, 18.598], [1.058, 10.775, 19.97], [5.074, 9.269, 19.98], [1.062, 1.751, 19.969], [5.072, 0.243, 19.969], [1.062, 4.759, 19.978], [5.074, 3.256, 19.966], [1.06, 7.763, 19.981], [5.075, 6.261, 19.975], [6.811, 1.749, 20.301], [2.794, 0.243, 20.296], [6.808, 4.757, 20.313], [2.795, 3.257, 20.305], [6.807, 7.766, 20.32], [2.795, 6.259, 20.314], [6.807, 10.776, 20.313], [2.796, 9.269, 20.314], [0.514, 0.244, 20.632], [4.527, 10.774, 20.638], [0.518, 3.258, 20.645], [4.528, 1.752, 20.627], [0.518, 6.257, 20.656], [4.532, 4.758, 20.638], [0.512, 9.269, 20.644], [4.532, 7.765, 20.652]]}}], "notes_on_the_results": {"notes": ["at hole barriers under 0.02 eV the Fermi level is inside r²SCAN's own valence band, whose holes may hold the barrier up", "the search could add or remove atoms at the chemical potentials given, as if from a reservoir, and the interface energy includes what that gained; had the two crystals been their only source, with pure elements left over, the same cells would give 3.65 J/m², or less if those elements reacted in turn"]}, "run_times": ["structure search with the learned potential PET-MAD, 8 runs (130 to 301 atoms): 357 to 1,265 s each on 16 vCPUs (AMD EPYC, Intel Xeon).", "r²SCAN relaxation in our DFT code, 3 runs (211 to 256 atoms): 259 to 717 s each on 16 vCPUs (AMD EPYC).", "r²SCAN single point in our DFT code (246 atoms): 621 s on 60 vCPUs (AMD EPYC).", "r²SCAN relaxation in our DFT code (272 atoms): 422 s on 60 vCPUs (AMD EPYC).", "r²SCAN single point in our DFT code, 3 runs (211 to 272 atoms): 121 to 433 s each on 60 vCPUs (AMD EPYC)."]}